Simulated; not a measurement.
{"material": "Cl in Ir at 550 K", "family": "solutes at the grain boundaries of liners, plugs and other chip metals", "design": {"metal": "Ir", "solute": "Cl", "kelvin": 550}, "subject": "A solute's segregation to high-angle grain boundaries of a metal", "method": "The DFT code: r²SCAN with PAW at 420 eV and Gaussian smearing of 0.2 eV, extrapolated to none, with spin where the host is Co, and a starting spin on solutes that may keep one. One solute lies in a crystal of 96 to 128 atoms, or at one of three high-angle boundaries in a periodic bicrystal of 80 to 112. The learned potential PET-OMat (or PET-MAD, for Ti, and for O and F in Co, Mo and W) picks up to four sites at each, and DFT relaxes them. The boundaries' widths, the harmonic vibrations and the thermal expansion come from such a potential. White and Coghlan's isotherm combines the sites. Each energy is corrected, from DFT's stress, for the strain that the cell would release if the grain could swell or the boundary widen. The boundary's stiffness is the potential's.", "check_against_measurements": {"summary": "No usable free energy of one solute was found measured in any of these metals, so the checks are on others. On fourteen pairs in Cu, Ni, Al, Pt and Nb, the change between two solutes was 0.28 eV off, against 0.46 for predicting no change, and on ten in Fe it was 0.55 against 0.35, mostly since P and S were 1.1 and 0.7 eV too strong, with nearly every large change in the right direction. The measured values were about 0.6 of ours, so the error grows with the strength. Four pairs in hcp metals were checked, which is too few for a verdict. Ca and Y in Mg (−0.37 and −0.25 eV) were near the −0.32 and −0.27 that we derived from single boundaries' profiles (Mouhib 2024, whose own value from the peak is about −0.16, and Robson 2016). Co and Cr in Zr were too strong by 1.2 and 0.5 eV, against tracer diffusion's −0.07 and 0 (Corvalán Moya 2007), and the cause is unchecked. In an as-grown Ru film, which needn't be at equilibrium, one impurity that segregates in our calculation wasn't enriched at the boundaries (Wang and co-workers). Nothing checks the deepest site or the added volume, and the clean boundaries' energies, which the reports print, failed a check against hot metals, by threefold in W and Mo.", "properties": {"free energy of segregation to the boundaries": {"bar": "unchecked", "least_change_taken_as_resolved": "0.7 eV"}}, "failed": {"a clean boundary's energy": "an error in a change of 0.60 in the logarithm, against a bar of 0.30 and 0.50 for predicting no change"}}, "limits": "Three ordered boundaries stand for a polycrystal's. The sites fill independently, so solutes neither attract nor repel one another, beyond their own images 5 to 10 Å away. Whether the solute would dissolve or precipitate isn't tested. A site is set aside if the boundary rebuilds around it and stays so without the solute. In the small cell one grain can slide about 1 Å towards a solute. Such sites are kept, and their number is rough. A solute with no preference comes out near −0.05 eV, since the sites that are counted can make several monolayers. The boundaries in Ti, hcp Co and Au include twins or other boundaries of low energy, since some that are more general rebuild in the potential. r²SCAN in the DFT code gives hcp Co a fault of −75 mJ/m², against a measured 27 (Korner 1983), and magnetises Pd, which is held nonmagnetic here. The causes are unchecked. A solute with spin starts from one state in each cell, and no lower one is sought. In test cells of non-magnetic metals, of which only Cu's had a grain boundary, other starts lowered none by more than 0.13 eV, except Co in Au (0.7 eV). At the twist boundaries of Ti and hcp Co, the k-mesh lacks some of the cell's symmetry along its long axis, which the DFT code may warn of. The effect wasn't measured.", "values": [{"property": "volume that one dissolved atom adds", "value": 4.091, "unit": "Å³"}, {"property": "free energy of segregation to the boundaries", "value": -1.973, "unit": "eV"}, {"property": "segregation energy at the deepest site that was calculated", "value": -2.087, "unit": "eV"}], "free_energy_of_segregation_eV_by_kelvin": {"400": -1.994, "500": -1.98, "600": -1.966, "700": -1.952, "800": -1.938, "900": -1.925}, "report": "Ir is fcc here, with a = 3.844 Å and a bulk modulus of 377 GPa.\nIn the grain, Cl (in place of one Ir, 3 neighbours at 2.33 Å and the next at 2.84) changes the volume by +4.09 Å³, or +29% of one Ir atom's. The learned potential PET-OMat relaxed that cell, and r²SCAN relaxed it further.\nThe energy to move one Cl from the grain to each site, without vibrations, so that a negative one attracts it. The learned potential PET-OMat picked and first relaxed these sites, and r²SCAN in the DFT code relaxed them further wherever its forces asked for that. A site's number names a place in that clean boundary, and is the same for every solute in this metal. Its count can take in other sites that are nearly alike.\n  Σ5(210) tilt, clean 1.67 J/m² at 0 K:\n    -2.09 eV, counted as 6.1 sites/nm² (in place of one Ir, 0.9 Å from site 3, 4 neighbours at 2.39–2.43 Å and the next at 3.08)\n    -1.93 eV, counted as 6.1 sites/nm² (in place of one Ir, 0.9 Å from site 2, 4 neighbours at 2.23–2.50 Å and the next at 2.85)\n    -1.85 eV, counted as 6.1 sites/nm² (in place of one Ir, 0.8 Å from site 1, 4 neighbours at 2.23–2.52 Å and the next at 2.86)\n  Σ9(221) tilt, clean 1.33 J/m² at 0 K:\n    -1.84 eV, counted as 9.0 sites/nm² (in place of one Ir, 0.7 Å from site 2, with like sites only 2.72 Å apart, 3 neighbours at 2.35–2.45 Å and the next at 2.70)\n    -1.42 eV, counted as 9.0 sites/nm² (in place of one Ir, 0.8 Å from site 1, with like sites only 2.72 Å apart, 3 neighbours at 2.25–2.33 Å and the next at 2.88)\n    -1.32 eV, counted as 9.0 sites/nm² (in place of one Ir, 0.8 Å from site 4, with like sites only 2.72 Å apart, 4 neighbours at 2.46–2.47 Å and the next at 2.92)\n  Σ5(100) twist, clean 1.35 J/m² at 0 K:\n    -2.05 eV, counted as 21.7 sites/nm² (in place of one Ir, 0.7 Å from site 1, with like sites only 2.50 Å apart, 3 neighbours at 2.23–2.43 Å and the next at 2.66)\n    -1.57 eV, counted as 5.4 sites/nm² (in place of one Ir, 0.6 Å from site 2, 4 neighbours at 2.47 Å and the next at 2.94)\nTo the three boundaries together, at 550 K and a quarter of a monolayer, the free energy of segregation is -1.97 eV. It would be -2.02 without the vibrations and thermal expansion, which are the learned potential's, on the structures that it relaxed.", "cells": [{"cell": "clean grain", "k_mesh": [6, 6, 6], "energy_eV": -1290461.7079003535, "stress_GPa": [[-0.1337, -0.0, -0.0], [-0.0, -0.1337, 0.0], [-0.0, 0.0, -0.1337]], "total_site_moment_bohr_magnetons": 0.0, "start_made_by": "the ideal lattice", "start_angstrom": {"symbols": ["Ir", "Ir", "Ir", "Ir", "Ir", "Ir", "Ir", "Ir", "Ir", "Ir", "Ir", "Ir", "Ir", "Ir", "Ir", "Ir", "Ir", "Ir", "Ir", "Ir", "Ir", "Ir", "Ir", "Ir", "Ir", "Ir", "Ir", "Ir", "Ir", "Ir", "Ir", "Ir", "Ir", "Ir", "Ir", "Ir", "Ir", "Ir", "Ir", "Ir", "Ir", "Ir", "Ir", "Ir", "Ir", "Ir", "Ir", "Ir", "Ir", "Ir", "Ir", "Ir", "Ir", "Ir", "Ir", "Ir", "Ir", "Ir", "Ir", "Ir", "Ir", "Ir", "Ir", "Ir", "Ir", "Ir", "Ir", "Ir", "Ir", "Ir", "Ir", "Ir", "Ir", "Ir", "Ir", "Ir", "Ir", "Ir", "Ir", "Ir", "Ir", "Ir", "Ir", "Ir", "Ir", "Ir", "Ir", "Ir", "Ir", "Ir", "Ir", "Ir", "Ir", "Ir", "Ir", "Ir", "Ir", "Ir", "Ir", "Ir", "Ir", "Ir", "Ir", "Ir", "Ir", "Ir", "Ir", "Ir"], "cell": [[11.5329, 0.0, 0.0], [0.0, 11.5329, 0.0], [0.0, 0.0, 11.5329]], "positions": [[0.0, 0.0, 0.0], [0.0, 1.92215, 1.92215], [1.92215, 0.0, 1.92215], [1.92215, 1.92215, 0.0], [0.0, 0.0, 3.8443], [0.0, 1.92215, 5.76645], [1.92215, 0.0, 5.76645], [1.92215, 1.92215, 3.8443], [0.0, 0.0, 7.6886], [0.0, 1.92215, 9.61075], [1.92215, 0.0, 9.61075], [1.92215, 1.92215, 7.6886], [0.0, 3.8443, 0.0], [0.0, 5.76645, 1.92215], [1.92215, 3.8443, 1.92215], [1.92215, 5.76645, 0.0], [0.0, 3.8443, 3.8443], [0.0, 5.76645, 5.76645], [1.92215, 3.8443, 5.76645], [1.92215, 5.76645, 3.8443], [0.0, 3.8443, 7.6886], [0.0, 5.76645, 9.61075], [1.92215, 3.8443, 9.61075], [1.92215, 5.76645, 7.6886], [0.0, 7.6886, 0.0], [0.0, 9.61075, 1.92215], [1.92215, 7.6886, 1.92215], [1.92215, 9.61075, 0.0], [0.0, 7.6886, 3.8443], [0.0, 9.61075, 5.76645], [1.92215, 7.6886, 5.76645], [1.92215, 9.61075, 3.8443], [0.0, 7.6886, 7.6886], [0.0, 9.61075, 9.61075], [1.92215, 7.6886, 9.61075], [1.92215, 9.61075, 7.6886], [3.8443, 0.0, 0.0], [3.8443, 1.92215, 1.92215], [5.76645, 0.0, 1.92215], [5.76645, 1.92215, 0.0], [3.8443, 0.0, 3.8443], [3.8443, 1.92215, 5.76645], [5.76645, 0.0, 5.76645], [5.76645, 1.92215, 3.8443], [3.8443, 0.0, 7.6886], [3.8443, 1.92215, 9.61075], [5.76645, 0.0, 9.61075], [5.76645, 1.92215, 7.6886], [3.8443, 3.8443, 0.0], [3.8443, 5.76645, 1.92215], [5.76645, 3.8443, 1.92215], [5.76645, 5.76645, 0.0], [3.8443, 3.8443, 3.8443], [3.8443, 5.76645, 5.76645], [5.76645, 3.8443, 5.76645], [5.76645, 5.76645, 3.8443], [3.8443, 3.8443, 7.6886], [3.8443, 5.76645, 9.61075], [5.76645, 3.8443, 9.61075], [5.76645, 5.76645, 7.6886], [3.8443, 7.6886, 0.0], [3.8443, 9.61075, 1.92215], [5.76645, 7.6886, 1.92215], [5.76645, 9.61075, 0.0], [3.8443, 7.6886, 3.8443], [3.8443, 9.61075, 5.76645], [5.76645, 7.6886, 5.76645], [5.76645, 9.61075, 3.8443], [3.8443, 7.6886, 7.6886], [3.8443, 9.61075, 9.61075], [5.76645, 7.6886, 9.61075], [5.76645, 9.61075, 7.6886], [7.6886, 0.0, 0.0], [7.6886, 1.92215, 1.92215], [9.61075, 0.0, 1.92215], [9.61075, 1.92215, 0.0], [7.6886, 0.0, 3.8443], [7.6886, 1.92215, 5.76645], [9.61075, 0.0, 5.76645], [9.61075, 1.92215, 3.8443], [7.6886, 0.0, 7.6886], [7.6886, 1.92215, 9.61075], [9.61075, 0.0, 9.61075], [9.61075, 1.92215, 7.6886], [7.6886, 3.8443, 0.0], [7.6886, 5.76645, 1.92215], [9.61075, 3.8443, 1.92215], [9.61075, 5.76645, 0.0], [7.6886, 3.8443, 3.8443], [7.6886, 5.76645, 5.76645], [9.61075, 3.8443, 5.76645], [9.61075, 5.76645, 3.8443], [7.6886, 3.8443, 7.6886], [7.6886, 5.76645, 9.61075], [9.61075, 3.8443, 9.61075], [9.61075, 5.76645, 7.6886], [7.6886, 7.6886, 0.0], [7.6886, 9.61075, 1.92215], [9.61075, 7.6886, 1.92215], [9.61075, 9.61075, 0.0], [7.6886, 7.6886, 3.8443], [7.6886, 9.61075, 5.76645], [9.61075, 7.6886, 5.76645], [9.61075, 9.61075, 3.8443], [7.6886, 7.6886, 7.6886], [7.6886, 9.61075, 9.61075], [9.61075, 7.6886, 9.61075], [9.61075, 9.61075, 7.6886]]}, "relaxed_by_dft_angstrom": {"symbols": ["Ir", "Ir", "Ir", "Ir", "Ir", "Ir", "Ir", "Ir", "Ir", "Ir", "Ir", "Ir", "Ir", "Ir", "Ir", "Ir", "Ir", "Ir", "Ir", "Ir", "Ir", "Ir", "Ir", "Ir", "Ir", "Ir", "Ir", "Ir", "Ir", "Ir", "Ir", "Ir", "Ir", "Ir", "Ir", "Ir", "Ir", "Ir", "Ir", "Ir", "Ir", "Ir", "Ir", "Ir", "Ir", "Ir", "Ir", "Ir", "Ir", "Ir", "Ir", "Ir", "Ir", "Ir", "Ir", "Ir", "Ir", "Ir", "Ir", "Ir", "Ir", "Ir", "Ir", "Ir", "Ir", "Ir", "Ir", "Ir", "Ir", "Ir", "Ir", "Ir", "Ir", "Ir", "Ir", "Ir", "Ir", "Ir", "Ir", "Ir", "Ir", "Ir", "Ir", "Ir", "Ir", "Ir", "Ir", "Ir", "Ir", "Ir", "Ir", "Ir", "Ir", "Ir", "Ir", "Ir", "Ir", "Ir", "Ir", "Ir", "Ir", "Ir", "Ir", "Ir", "Ir", "Ir", "Ir", "Ir"], "cell": [[11.5329, 0.0, 0.0], [0.0, 11.5329, 0.0], [0.0, 0.0, 11.5329]], "positions": [[-0.0, -0.0, -0.0], [-0.0, 1.92215, 1.92215], [1.92215, -0.0, 1.92215], [1.92215, 1.92215, -0.0], [-0.0, -0.0, 3.8443], [-0.0, 1.92215, 5.76645], [1.92215, -0.0, 5.76645], [1.92215, 1.92215, 3.8443], [-0.0, -0.0, 7.6886], [-0.0, 1.92215, 9.61075], [1.92215, -0.0, 9.61075], [1.92215, 1.92215, 7.6886], [-0.0, 3.8443, -0.0], [-0.0, 5.76645, 1.92215], [1.92215, 3.8443, 1.92215], [1.92215, 5.76645, -0.0], [-0.0, 3.8443, 3.8443], [-0.0, 5.76645, 5.76645], [1.92215, 3.8443, 5.76645], [1.92215, 5.76645, 3.8443], [-0.0, 3.8443, 7.6886], [-0.0, 5.76645, 9.61075], [1.92215, 3.8443, 9.61075], [1.92215, 5.76645, 7.6886], [-0.0, 7.6886, -0.0], [-0.0, 9.61075, 1.92215], [1.92215, 7.6886, 1.92215], [1.92215, 9.61075, -0.0], [-0.0, 7.6886, 3.8443], [-0.0, 9.61075, 5.76645], [1.92215, 7.6886, 5.76645], [1.92215, 9.61075, 3.8443], [-0.0, 7.6886, 7.6886], [-0.0, 9.61075, 9.61075], [1.92215, 7.6886, 9.61075], [1.92215, 9.61075, 7.6886], [3.8443, -0.0, -0.0], [3.8443, 1.92215, 1.92215], [5.76645, -0.0, 1.92215], [5.76645, 1.92215, -0.0], [3.8443, -0.0, 3.8443], [3.8443, 1.92215, 5.76645], [5.76645, -0.0, 5.76645], [5.76645, 1.92215, 3.8443], [3.8443, -0.0, 7.6886], [3.8443, 1.92215, 9.61075], [5.76645, -0.0, 9.61075], [5.76645, 1.92215, 7.6886], [3.8443, 3.8443, -0.0], [3.8443, 5.76645, 1.92215], [5.76645, 3.8443, 1.92215], [5.76645, 5.76645, -0.0], [3.8443, 3.8443, 3.8443], [3.8443, 5.76645, 5.76645], [5.76645, 3.8443, 5.76645], [5.76645, 5.76645, 3.8443], [3.8443, 3.8443, 7.6886], [3.8443, 5.76645, 9.61075], [5.76645, 3.8443, 9.61075], [5.76645, 5.76645, 7.6886], [3.8443, 7.6886, -0.0], [3.8443, 9.61075, 1.92215], [5.76645, 7.6886, 1.92215], [5.76645, 9.61075, -0.0], [3.8443, 7.6886, 3.8443], [3.8443, 9.61075, 5.76645], [5.76645, 7.6886, 5.76645], [5.76645, 9.61075, 3.8443], [3.8443, 7.6886, 7.6886], [3.8443, 9.61075, 9.61075], [5.76645, 7.6886, 9.61075], [5.76645, 9.61075, 7.6886], [7.6886, -0.0, -0.0], [7.6886, 1.92215, 1.92215], [9.61075, -0.0, 1.92215], [9.61075, 1.92215, -0.0], [7.6886, -0.0, 3.8443], [7.6886, 1.92215, 5.76645], [9.61075, -0.0, 5.76645], [9.61075, 1.92215, 3.8443], [7.6886, -0.0, 7.6886], [7.6886, 1.92215, 9.61075], [9.61075, -0.0, 9.61075], [9.61075, 1.92215, 7.6886], [7.6886, 3.8443, -0.0], [7.6886, 5.76645, 1.92215], [9.61075, 3.8443, 1.92215], [9.61075, 5.76645, -0.0], [7.6886, 3.8443, 3.8443], [7.6886, 5.76645, 5.76645], [9.61075, 3.8443, 5.76645], [9.61075, 5.76645, 3.8443], [7.6886, 3.8443, 7.6886], [7.6886, 5.76645, 9.61075], [9.61075, 3.8443, 9.61075], [9.61075, 5.76645, 7.6886], [7.6886, 7.6886, -0.0], [7.6886, 9.61075, 1.92215], [9.61075, 7.6886, 1.92215], [9.61075, 9.61075, -0.0], [7.6886, 7.6886, 3.8443], [7.6886, 9.61075, 5.76645], [9.61075, 7.6886, 5.76645], [9.61075, 9.61075, 3.8443], [7.6886, 7.6886, 7.6886], [7.6886, 9.61075, 9.61075], [9.61075, 7.6886, 9.61075], [9.61075, 9.61075, 7.6886]]}}, {"cell": "grain with one Cl", "site": "in place of one Ir, 3 neighbours at 2.33 Å and the next at 2.84", "energy_from_the_grain_eV": 0.0, "k_mesh": [6, 6, 6], "energy_eV": -1279592.1066328317, "stress_GPa": [[-1.1402, -0.1601, -0.1601], [-0.1601, -1.1402, 0.1601], [-0.1601, 0.1601, -1.1402]], "total_site_moment_bohr_magnetons": 0.0, "start_made_by": "relaxation in the learned potential PET-OMat", "start_angstrom": {"symbols": ["Cl", "Ir", "Ir", "Ir", "Ir", "Ir", "Ir", "Ir", "Ir", "Ir", "Ir", "Ir", "Ir", "Ir", "Ir", "Ir", "Ir", "Ir", "Ir", "Ir", "Ir", "Ir", "Ir", "Ir", "Ir", "Ir", "Ir", "Ir", "Ir", "Ir", "Ir", "Ir", "Ir", "Ir", "Ir", "Ir", "Ir", "Ir", "Ir", "Ir", "Ir", "Ir", "Ir", "Ir", "Ir", "Ir", "Ir", "Ir", "Ir", "Ir", "Ir", "Ir", "Ir", "Ir", "Ir", "Ir", "Ir", "Ir", "Ir", "Ir", "Ir", "Ir", "Ir", "Ir", "Ir", "Ir", "Ir", "Ir", "Ir", "Ir", "Ir", "Ir", "Ir", "Ir", "Ir", "Ir", "Ir", "Ir", "Ir", "Ir", "Ir", "Ir", "Ir", "Ir", "Ir", "Ir", "Ir", "Ir", "Ir", "Ir", "Ir", "Ir", "Ir", "Ir", "Ir", "Ir", "Ir", "Ir", "Ir", "Ir", "Ir", "Ir", "Ir", "Ir", "Ir", "Ir", "Ir", "Ir"], "cell": [[11.5329, 0.0, 0.0], [0.0, 11.5329, 0.0], [0.0, 0.0, 11.5329]], "positions": [[0.308965, -0.305316, -0.302045], [-0.003268, 1.93084, 1.934111], [1.950229, 0.020915, 1.981127], [1.950229, 1.977856, 0.024186], [-0.005726, 0.009375, 3.831188], [-0.002579, 1.931312, 5.772799], [1.918815, 0.006751, 5.774831], [1.920963, 1.929267, 3.855369], [-0.010536, 0.014185, 7.706188], [-0.017266, 1.977856, 9.589591], [1.971995, 0.049221, 9.567825], [1.922388, 1.934719, 7.685967], [-0.005726, 3.827917, 0.012646], [-0.002579, 5.769528, 1.934583], [1.920963, 3.852098, 1.932538], [1.918815, 5.77156, 0.010022], [-5.3e-05, 3.848191, 3.851462], [0.001815, 5.75783, 5.761101], [1.925726, 3.849551, 5.777421], [1.925726, 5.77415, 3.852822], [-0.00182, 3.857784, 7.689802], [-0.003102, 5.77156, 9.621005], [1.922084, 3.855838, 9.617736], [1.919301, 5.775236, 7.69732], [-0.010536, 7.702917, 0.017456], [-0.017266, 9.58632, 1.981127], [1.922388, 7.682696, 1.93799], [1.971995, 9.564553, 0.052492], [-0.00182, 7.686531, 3.861055], [-0.003102, 9.617734, 5.774831], [1.919301, 7.694049, 5.778507], [1.922084, 9.614465, 3.859109], [-0.002903, 7.693732, 7.697003], [-0.045572, 9.564553, 9.567825], [1.923907, 7.683851, 9.615913], [1.923907, 9.612642, 7.687122], [3.833632, 0.014185, 0.017456], [3.850167, 1.932599, 1.93587], [5.767021, 0.006228, 1.934583], [5.767021, 1.931312, 0.009499], [3.850018, 0.005469, 3.861055], [3.847906, 1.929522, 5.774458], [5.778719, 0.001834, 5.761101], [5.767221, 1.931857, 3.854654], [3.842817, 0.006552, 7.697003], [3.853853, 1.934719, 9.617432], [5.764989, 0.006751, 9.621005], [5.765362, 1.929522, 7.691914], [3.850018, 3.857784, 0.00874], [3.847906, 5.771187, 1.932794], [5.767221, 3.851383, 1.935128], [5.778719, 5.75783, 0.005105], [3.842375, 3.85136, 3.854632], [3.841679, 5.773011, 5.776282], [5.764448, 3.852818, 5.775372], [5.764448, 5.772101, 3.856089], [3.843602, 3.853121, 7.696218], [3.8425, 5.775236, 9.620519], [5.762399, 3.849551, 9.614094], [5.763538, 5.773011, 7.698141], [3.842817, 7.693732, 0.009823], [3.853853, 9.614161, 1.93799], [5.765362, 7.688643, 1.932794], [5.764989, 9.617734, 0.010022], [3.843602, 7.692946, 3.856393], [3.8425, 9.617248, 5.778507], [5.763538, 7.69487, 5.776282], [5.762399, 9.610823, 3.852822], [3.841954, 7.694595, 7.697866], [3.852698, 9.612642, 9.615913], [5.761313, 7.694049, 9.620519], [5.761313, 9.617248, 7.69732], [7.708632, 0.009375, 0.012646], [7.689849, 1.926047, 1.929318], [9.605709, 0.006917, 1.934111], [9.605709, 1.93084, 0.010188], [7.688358, 0.003702, 3.851462], [7.685166, 1.931857, 5.7726], [9.605237, 0.006228, 5.772799], [9.610502, 1.926047, 3.849971], [7.678765, 0.005469, 7.689802], [7.684451, 1.929267, 9.618857], [9.558693, 0.020915, 9.589591], [9.60395, 1.932599, 7.689653], [7.688358, 3.848191, 0.006973], [7.685166, 5.769328, 1.935128], [9.610502, 3.8467, 1.929318], [9.605237, 5.769528, 0.009499], [7.688359, 3.84819, 3.851461], [7.683731, 5.772101, 5.775372], [9.604692, 3.851383, 5.7726], [9.604692, 5.769328, 3.854654], [7.685188, 3.85136, 7.697445], [7.686998, 5.77415, 9.614094], [9.607282, 3.852098, 9.618857], [9.607026, 5.771187, 7.691914], [7.678765, 7.686531, 0.00874], [7.684451, 9.615586, 1.932538], [9.60395, 7.686382, 1.93587], [9.558693, 9.58632, 0.024186], [7.685188, 7.694174, 3.854632], [7.686998, 9.610823, 5.777421], [9.607026, 7.688643, 5.774458], [9.607282, 9.615586, 3.855369], [7.683428, 7.692946, 7.696218], [7.680711, 9.614465, 9.617736], [9.60183, 7.682696, 9.617432], [9.60183, 9.614161, 7.685967]]}, "relaxed_by_dft_angstrom": {"symbols": ["Cl", "Ir", "Ir", "Ir", "Ir", "Ir", "Ir", "Ir", "Ir", "Ir", "Ir", "Ir", "Ir", "Ir", "Ir", "Ir", "Ir", "Ir", "Ir", "Ir", "Ir", "Ir", "Ir", "Ir", "Ir", "Ir", "Ir", "Ir", "Ir", "Ir", "Ir", "Ir", "Ir", "Ir", "Ir", "Ir", "Ir", "Ir", "Ir", "Ir", "Ir", "Ir", "Ir", "Ir", "Ir", "Ir", "Ir", "Ir", "Ir", "Ir", "Ir", "Ir", "Ir", "Ir", "Ir", "Ir", "Ir", "Ir", "Ir", "Ir", "Ir", "Ir", "Ir", "Ir", "Ir", "Ir", "Ir", "Ir", "Ir", "Ir", "Ir", "Ir", "Ir", "Ir", "Ir", "Ir", "Ir", "Ir", "Ir", "Ir", "Ir", "Ir", "Ir", "Ir", "Ir", "Ir", "Ir", "Ir", "Ir", "Ir", "Ir", "Ir", "Ir", "Ir", "Ir", "Ir", "Ir", "Ir", "Ir", "Ir", "Ir", "Ir", "Ir", "Ir", "Ir", "Ir", "Ir", "Ir"], "cell": [[11.5329, 0.0, 0.0], [0.0, 11.5329, 0.0], [0.0, 0.0, 11.5329]], "positions": [[0.342903, -0.339254, -0.335982], [-0.004567, 1.927097, 1.930369], [1.946535, 0.025092, 1.978269], [1.946535, 1.974997, 0.028363], [-0.006809, 0.010458, 3.829515], [-0.003786, 1.929394, 5.771827], [1.917009, 0.007329, 5.774213], [1.92105, 1.928957, 3.853104], [-0.011976, 0.015624, 7.70215], [-0.021443, 1.974997, 9.593285], [1.967904, 0.065077, 9.571916], [1.922797, 1.938536, 7.682761], [-0.006809, 3.826244, 0.013729], [-0.003786, 5.768556, 1.932665], [1.92105, 3.849833, 1.932228], [1.917009, 5.770942, 0.0106], [0.000296, 3.8507, 3.853971], [0.001254, 5.75841, 5.761681], [1.925733, 3.850604, 5.77825], [1.925733, 5.774979, 3.853876], [-0.001522, 3.85979, 7.687172], [-0.00368, 5.770942, 9.622811], [1.922135, 3.85301, 9.617685], [1.917772, 5.77709, 7.699348], [-0.011976, 7.698879, 0.018896], [-0.021443, 9.590014, 1.978269], [1.922797, 7.67949, 1.941807], [1.967904, 9.568645, 0.068348], [-0.001522, 7.683901, 3.863061], [-0.00368, 9.61954, 5.774213], [1.917772, 7.696077, 5.780361], [1.922135, 9.614414, 3.856281], [-0.002705, 7.693597, 7.696868], [-0.061428, 9.568645, 9.571916], [1.925802, 7.682607, 9.614018], [1.925802, 9.610747, 7.685878], [3.83767, 0.015624, 0.018896], [3.852286, 1.9335, 1.936772], [5.767993, 0.007435, 1.932665], [5.767993, 1.929394, 0.010706], [3.852648, 0.005171, 3.863061], [3.848095, 1.930197, 5.774162], [5.778139, 0.002395, 5.761681], [5.767294, 1.933133, 3.857071], [3.842952, 0.006354, 7.696868], [3.857059, 1.938536, 9.617023], [5.765607, 0.007329, 9.622811], [5.765658, 1.930197, 7.691725], [3.852648, 3.85979, 0.008442], [3.848095, 5.770891, 1.933468], [5.767294, 3.8538, 1.936404], [5.778139, 5.75841, 0.005666], [3.840004, 3.852067, 3.855338], [3.843746, 5.772631, 5.775903], [5.765231, 3.852691, 5.774589], [5.765231, 5.771318, 3.855963], [3.844147, 3.855647, 7.695673], [3.840472, 5.77709, 9.622048], [5.76157, 3.850604, 9.614087], [5.763917, 5.772631, 7.696074], [3.842952, 7.693597, 0.009625], [3.857059, 9.613752, 1.941807], [5.765658, 7.688454, 1.933468], [5.765607, 9.61954, 0.0106], [3.844147, 7.692402, 3.858918], [3.840472, 9.618777, 5.780361], [5.763917, 7.692803, 5.775903], [5.76157, 9.610816, 3.853876], [3.844676, 7.691873, 7.695144], [3.853942, 9.610747, 9.614018], [5.759459, 7.696077, 9.622048], [5.759459, 9.618777, 7.699348], [7.710305, 0.010458, 0.013729], [7.69123, 1.925728, 1.928999], [9.609451, 0.008216, 1.930369], [9.609451, 1.927097, 0.011487], [7.685849, 0.003353, 3.853971], [7.682749, 1.933133, 5.772526], [9.607155, 0.007435, 5.771827], [9.610821, 1.925728, 3.848591], [7.676759, 0.005171, 7.687172], [7.686716, 1.928957, 9.61877], [9.561551, 0.025092, 9.593285], [9.603048, 1.9335, 7.687534], [7.685849, 3.8507, 0.006624], [7.682749, 5.769254, 1.936404], [9.610821, 3.845319, 1.928999], [9.607155, 5.768556, 0.010706], [7.690826, 3.845723, 3.848994], [7.683858, 5.771318, 5.774589], [9.603416, 3.8538, 5.772526], [9.603416, 5.769254, 3.857071], [7.684482, 3.852067, 7.699816], [7.685944, 5.774979, 9.614087], [9.607592, 3.849833, 9.61877], [9.606352, 5.770891, 7.691725], [7.676759, 7.683901, 0.008442], [7.686716, 9.615499, 1.932228], [9.603048, 7.684263, 1.936772], [9.561551, 9.590014, 0.028363], [7.684482, 7.696545, 3.855338], [7.685944, 9.610816, 5.77825], [9.606352, 7.688454, 5.774162], [9.607592, 9.615499, 3.853104], [7.680902, 7.692402, 7.695673], [7.683539, 9.614414, 9.617685], [9.598013, 7.67949, 9.617023], [9.598013, 9.613752, 7.682761]]}}, {"cell": "clean Σ5(210) tilt boundary", "k_mesh": [4, 4, 2], "energy_eV": -1051473.5005912539, "stress_GPa": [[4.3526, 0.0093, -0.1325], [0.0093, 4.9771, -0.5506], [-0.1325, -0.5506, -0.8542]], "total_site_moment_bohr_magnetons": 0.0, "start_made_by": "relaxation in the learned potential PET-OMat", "start_angstrom": {"symbols": ["Ir", "Ir", "Ir", "Ir", "Ir", "Ir", "Ir", "Ir", "Ir", "Ir", "Ir", "Ir", "Ir", "Ir", "Ir", "Ir", "Ir", "Ir", "Ir", "Ir", "Ir", "Ir", "Ir", "Ir", "Ir", "Ir", "Ir", "Ir", "Ir", "Ir", "Ir", "Ir", "Ir", "Ir", "Ir", "Ir", "Ir", "Ir", "Ir", "Ir", "Ir", "Ir", "Ir", "Ir", "Ir", "Ir", "Ir", "Ir", "Ir", "Ir", "Ir", "Ir", "Ir", "Ir", "Ir", "Ir", "Ir", "Ir", "Ir", "Ir", "Ir", "Ir", "Ir", "Ir", "Ir", "Ir", "Ir", "Ir", "Ir", "Ir", "Ir", "Ir", "Ir", "Ir", "Ir", "Ir", "Ir", "Ir", "Ir", "Ir", "Ir", "Ir", "Ir", "Ir", "Ir", "Ir", "Ir", "Ir"], "cell": [[7.6886, 0.0, 0.0], [0.0, 8.596116, 0.0], [1.890114, -0.787977, 19.69206]], "positions": [[5.745089, 3.503248, 15.555771], [5.747424, 0.955729, 16.19717], [3.823644, 2.66085, 17.117439], [3.823365, 0.11737, 18.029207], [5.74536, 1.806899, 18.804414], [9.588914, -0.77176, 19.70333], [1.931605, 1.735617, 0.910186], [3.853599, 3.425146, 1.685393], [3.85332, 0.881667, 2.597161], [1.929541, 2.586787, 3.51743], [1.931875, 0.039269, 4.158829], [3.830864, 1.742707, 14.346239], [5.760221, 3.463011, 13.145209], [1.914911, 0.926556, 12.472252], [3.837182, 2.613787, 11.614304], [3.838353, 0.076797, 10.681749], [1.916332, 1.771258, 9.8573], [3.838612, 3.46572, 9.032851], [3.839782, 0.92873, 8.100296], [5.762053, 2.61596, 7.242348], [1.916743, 0.079505, 6.569391], [3.8461, 1.79981, 5.368361], [7.667239, 7.801306, 15.555771], [7.669574, 5.253787, 16.19717], [5.745794, 6.958908, 17.117439], [5.745515, 4.415428, 18.029207], [7.66751, 6.104957, 18.804414], [3.822464, 3.526299, 19.70333], [3.853755, 6.033675, 0.910186], [5.775749, 7.723204, 1.685393], [5.77547, 5.179725, 2.597161], [3.851691, 6.884845, 3.51743], [3.854025, 4.337327, 4.158829], [5.753014, 6.040765, 14.346239], [7.682371, 7.761069, 13.145209], [3.837061, 5.224614, 12.472252], [5.759332, 6.911845, 11.614304], [5.760503, 4.374855, 10.681749], [3.838482, 6.069316, 9.8573], [5.760762, 7.763778, 9.032851], [5.761932, 5.226788, 8.100296], [7.684203, 6.914018, 7.242348], [3.838893, 4.377563, 6.569391], [5.76825, 6.097868, 5.368361], [1.900789, 3.503248, 15.555771], [1.903124, 0.955729, 16.19717], [7.667944, 2.66085, 17.117439], [7.667665, 0.11737, 18.029207], [1.90106, 1.806899, 18.804414], [5.744614, -0.77176, 19.70333], [5.775905, 1.735617, 0.910186], [7.697899, 3.425146, 1.685393], [7.69762, 0.881667, 2.597161], [5.773841, 2.586787, 3.51743], [5.776175, 0.039269, 4.158829], [7.675164, 1.742707, 14.346239], [1.915921, 3.463011, 13.145209], [5.759211, 0.926556, 12.472252], [7.681482, 2.613787, 11.614304], [7.682653, 0.076797, 10.681749], [5.760632, 1.771258, 9.8573], [7.682912, 3.46572, 9.032851], [7.684082, 0.92873, 8.100296], [1.917753, 2.61596, 7.242348], [5.761043, 0.079505, 6.569391], [7.6904, 1.79981, 5.368361], [3.822939, 7.801306, 15.555771], [3.825274, 5.253787, 16.19717], [1.901494, 6.958908, 17.117439], [1.901215, 4.415428, 18.029207], [3.82321, 6.104957, 18.804414], [7.666764, 3.526299, 19.70333], [7.698055, 6.033675, 0.910186], [1.931449, 7.723204, 1.685393], [1.93117, 5.179725, 2.597161], [7.695991, 6.884845, 3.51743], [7.698325, 4.337327, 4.158829], [1.908714, 6.040765, 14.346239], [3.838071, 7.761069, 13.145209], [7.681361, 5.224614, 12.472252], [1.915032, 6.911845, 11.614304], [1.916203, 4.374855, 10.681749], [7.682782, 6.069316, 9.8573], [1.916462, 7.763778, 9.032851], [1.917632, 5.226788, 8.100296], [3.839903, 6.914018, 7.242348], [7.683193, 4.377563, 6.569391], [1.92395, 6.097868, 5.368361]]}, "relaxed_by_dft_angstrom": {"symbols": ["Ir", "Ir", "Ir", "Ir", "Ir", "Ir", "Ir", "Ir", "Ir", "Ir", "Ir", "Ir", "Ir", "Ir", "Ir", "Ir", "Ir", "Ir", "Ir", "Ir", "Ir", "Ir", "Ir", "Ir", "Ir", "Ir", "Ir", "Ir", "Ir", "Ir", "Ir", "Ir", "Ir", "Ir", "Ir", "Ir", "Ir", "Ir", "Ir", "Ir", "Ir", "Ir", "Ir", "Ir", "Ir", "Ir", "Ir", "Ir", "Ir", "Ir", "Ir", "Ir", "Ir", "Ir", "Ir", "Ir", "Ir", "Ir", "Ir", "Ir", "Ir", "Ir", "Ir", "Ir", "Ir", "Ir", "Ir", "Ir", "Ir", "Ir", "Ir", "Ir", "Ir", "Ir", "Ir", "Ir", "Ir", "Ir", "Ir", "Ir", "Ir", "Ir", "Ir", "Ir", "Ir", "Ir", "Ir", "Ir"], "cell": [[7.6886, 0.0, 0.0], [0.0, 8.596116, 0.0], [1.890114, -0.787977, 19.69206]], "positions": [[5.74507, 3.507151, 15.552543], [5.747005, 0.956034, 16.211395], [3.823816, 2.675228, 17.130633], [3.823173, 0.119091, 18.03017], [5.745044, 1.812595, 18.803664], [9.588914, -0.771759, 19.70333], [1.93192, 1.729922, 0.910936], [3.853791, 3.423425, 1.68443], [3.853148, 0.867288, 2.583967], [1.929959, 2.586482, 3.503205], [1.931894, 0.035366, 4.162057], [3.831095, 1.735178, 14.336162], [5.760134, 3.450643, 13.148311], [1.9144, 0.919624, 12.457436], [3.837119, 2.622709, 11.604818], [3.838188, 0.066675, 10.683471], [1.916332, 1.771258, 9.8573], [3.838776, 3.475842, 9.031129], [3.839846, 0.919807, 8.109782], [5.762564, 2.622892, 7.257164], [1.91683, 0.091873, 6.566289], [3.84587, 1.807338, 5.378438], [7.66722, 7.805209, 15.552543], [7.669155, 5.254092, 16.211395], [5.745966, 6.973286, 17.130633], [5.745323, 4.417149, 18.03017], [7.667194, 6.110653, 18.803664], [3.822464, 3.526299, 19.70333], [3.85407, 6.02798, 0.910936], [5.775941, 7.721483, 1.68443], [5.775298, 5.165346, 2.583967], [3.852109, 6.88454, 3.503205], [3.854044, 4.333424, 4.162057], [5.753245, 6.033236, 14.336162], [7.682284, 7.748701, 13.148311], [3.83655, 5.217682, 12.457436], [5.759269, 6.920767, 11.604818], [5.760338, 4.364733, 10.683471], [3.838482, 6.069316, 9.8573], [5.760926, 7.7739, 9.031129], [5.761996, 5.217865, 8.109782], [7.684714, 6.92095, 7.257164], [3.83898, 4.389931, 6.566289], [5.76802, 6.105396, 5.378438], [1.90077, 3.507151, 15.552543], [1.902705, 0.956034, 16.211395], [7.668116, 2.675228, 17.130633], [7.667473, 0.119091, 18.03017], [1.900744, 1.812595, 18.803664], [5.744614, -0.771759, 19.70333], [5.77622, 1.729922, 0.910936], [7.698091, 3.423425, 1.68443], [7.697448, 0.867288, 2.583967], [5.774259, 2.586482, 3.503205], [5.776194, 0.035366, 4.162057], [7.675395, 1.735178, 14.336162], [1.915834, 3.450643, 13.148311], [5.7587, 0.919624, 12.457436], [7.681419, 2.622709, 11.604818], [7.682488, 0.066675, 10.683471], [5.760632, 1.771258, 9.8573], [7.683076, 3.475842, 9.031129], [7.684146, 0.919807, 8.109782], [1.918264, 2.622892, 7.257164], [5.76113, 0.091873, 6.566289], [7.69017, 1.807338, 5.378438], [3.82292, 7.805209, 15.552543], [3.824855, 5.254092, 16.211395], [1.901666, 6.973286, 17.130633], [1.901023, 4.417149, 18.03017], [3.822894, 6.110653, 18.803664], [7.666764, 3.526299, 19.70333], [7.69837, 6.02798, 0.910936], [1.931641, 7.721483, 1.68443], [1.930998, 5.165346, 2.583967], [7.696409, 6.88454, 3.503205], [7.698344, 4.333424, 4.162057], [1.908945, 6.033236, 14.336162], [3.837984, 7.748701, 13.148311], [7.68085, 5.217682, 12.457436], [1.914969, 6.920767, 11.604818], [1.916038, 4.364733, 10.683471], [7.682782, 6.069316, 9.8573], [1.916626, 7.7739, 9.031129], [1.917696, 5.217865, 8.109782], [3.840414, 6.92095, 7.257164], [7.68328, 4.389931, 6.566289], [1.92372, 6.105396, 5.378438]]}}, {"cell": "Σ5(210) tilt boundary with one Cl", "site": "in place of one Ir, 0.9 Å from site 3, 4 neighbours at 2.39–2.43 Å and the next at 3.08", "energy_from_the_grain_eV": -2.087, "k_mesh": [4, 4, 2], "energy_eV": -1040605.9614863193, "stress_GPa": [[2.863, -0.5066, -0.0835], [-0.5066, 3.0841, -0.4492], [-0.0835, -0.4492, -3.0453]], "total_site_moment_bohr_magnetons": 0.0, "start_made_by": "relaxation in the learned potential PET-OMat", "start_angstrom": {"symbols": ["Ir", "Ir", "Ir", "Ir", "Ir", "Ir", "Ir", "Ir", "Ir", "Ir", "Ir", "Ir", "Ir", "Ir", "Ir", "Ir", "Ir", "Ir", "Ir", "Ir", "Ir", "Ir", "Ir", "Ir", "Ir", "Ir", "Ir", "Ir", "Ir", "Ir", "Ir", "Ir", "Ir", "Ir", "Ir", "Ir", "Ir", "Ir", "Ir", "Ir", "Ir", "Ir", "Ir", "Ir", "Ir", "Ir", "Ir", "Ir", "Ir", "Ir", "Ir", "Ir", "Ir", "Ir", "Ir", "Ir", "Ir", "Ir", "Ir", "Ir", "Ir", "Ir", "Ir", "Ir", "Ir", "Ir", "Ir", "Ir", "Ir", "Ir", "Ir", "Ir", "Ir", "Ir", "Ir", "Ir", "Ir", "Ir", "Ir", "Ir", "Ir", "Ir", "Ir", "Ir", "Ir", "Ir", "Ir", "Cl"], "cell": [[7.6886, 0.0, 0.0], [0.0, 8.596116, 0.0], [1.890114, -0.787977, 19.69206]], "positions": [[5.753713, 3.511062, 15.554641], [5.758568, 0.957211, 16.210865], [3.834872, 2.677836, 17.12912], [3.832944, 0.121583, 18.024394], [5.756877, 1.813338, 18.796142], [9.596753, -0.767634, 19.700876], [1.93981, 1.730894, 0.900224], [3.863256, 3.437088, 1.670658], [3.885659, 0.892633, 2.55154], [1.943037, 2.646457, 3.489178], [1.99851, 0.137674, 4.129146], [3.838882, 1.730488, 14.341318], [5.763339, 3.428183, 13.161005], [1.920509, 0.899215, 12.480305], [3.843324, 2.601402, 11.624546], [3.840463, 0.050442, 10.703972], [1.918744, 1.750245, 9.880309], [3.844318, 3.469101, 9.059254], [3.867482, 0.924085, 8.156182], [5.752876, 2.599566, 7.293323], [1.978281, 0.166974, 6.605824], [3.844328, 1.794868, 5.381766], [7.677432, 7.805271, 15.554945], [7.679064, 5.254392, 16.211478], [5.754503, 6.973644, 17.128842], [5.756286, 4.420197, 18.020314], [7.676522, 6.112658, 18.793838], [3.831539, 3.520019, 19.67471], [3.859634, 6.030982, 0.888023], [5.803688, 7.73251, 1.665085], [5.77826, 5.148881, 2.553901], [3.900085, 6.901499, 3.407366], [3.867612, 4.366622, 4.168363], [5.76027, 6.030406, 14.343703], [7.689629, 7.732954, 13.157369], [3.842252, 5.198242, 12.489499], [5.764064, 6.898571, 11.632599], [5.7664, 4.34547, 10.711116], [3.840153, 6.04813, 9.895661], [5.781099, 7.763107, 9.067406], [5.755443, 5.180248, 8.147699], [7.633601, 6.879171, 7.344591], [3.848608, 4.390561, 6.56549], [5.684477, 6.10117, 5.386773], [1.912559, 3.510429, 15.552885], [1.912756, 0.956446, 16.210443], [7.677954, 2.675975, 17.124039], [7.675663, 0.121576, 18.020929], [1.911707, 1.812647, 18.786752], [5.752385, -0.76668, 19.694493], [5.790977, 1.736685, 0.885752], [7.714097, 3.429269, 1.654749], [7.693475, 0.8928, 2.583837], [5.766097, 2.581775, 3.481666], [5.775853, 0.039325, 4.16622], [7.683765, 1.728075, 14.337026], [1.922705, 3.429245, 13.158205], [5.760742, 0.899088, 12.483155], [7.688043, 2.597637, 11.635999], [7.685179, 0.048024, 10.696629], [5.769283, 1.753576, 9.894203], [7.691984, 3.458726, 9.072166], [7.675983, 0.921831, 8.122202], [1.926628, 2.65873, 7.291966], [5.757136, 0.065219, 6.5745], [7.720703, 1.792541, 5.378336], [3.833182, 7.808964, 15.556502], [3.834983, 5.256267, 16.211599], [1.912829, 6.974794, 17.12922], [1.909666, 4.421261, 18.018372], [3.83214, 6.114416, 18.804313], [7.677504, 3.527512, 19.688397], [7.712942, 6.026996, 0.887447], [1.94228, 7.722573, 1.692117], [1.938647, 5.146661, 2.55923], [7.643469, 6.86049, 3.431484], [7.659049, 4.292702, 4.168547], [1.915852, 6.031925, 14.347265], [3.8382, 7.727284, 13.158778], [7.685212, 5.199251, 12.492156], [1.918805, 6.903721, 11.616516], [1.920204, 4.339277, 10.72047], [7.689372, 6.044458, 9.894424], [1.92066, 7.751882, 9.038862], [1.920892, 5.179694, 8.143829], [3.875781, 6.918576, 7.363941], [7.641068, 4.325896, 6.569094], [1.365254, 6.720963, 5.383651]]}, "relaxed_by_dft_angstrom": {"symbols": ["Ir", "Ir", "Ir", "Ir", "Ir", "Ir", "Ir", "Ir", "Ir", "Ir", "Ir", "Ir", "Ir", "Ir", "Ir", "Ir", "Ir", "Ir", "Ir", "Ir", "Ir", "Ir", "Ir", "Ir", "Ir", "Ir", "Ir", "Ir", "Ir", "Ir", "Ir", "Ir", "Ir", "Ir", "Ir", "Ir", "Ir", "Ir", "Ir", "Ir", "Ir", "Ir", "Ir", "Ir", "Ir", "Ir", "Ir", "Ir", "Ir", "Ir", "Ir", "Ir", "Ir", "Ir", "Ir", "Ir", "Ir", "Ir", "Ir", "Ir", "Ir", "Ir", "Ir", "Ir", "Ir", "Ir", "Ir", "Ir", "Ir", "Ir", "Ir", "Ir", "Ir", "Ir", "Ir", "Ir", "Ir", "Ir", "Ir", "Ir", "Ir", "Ir", "Ir", "Ir", "Ir", "Ir", "Ir", "Cl"], "cell": [[7.6886, 0.0, 0.0], [0.0, 8.596116, 0.0], [1.890114, -0.787977, 19.69206]], "positions": [[5.752398, 3.510368, 15.554857], [5.758906, 0.957986, 16.210701], [3.833703, 2.679155, 17.129053], [3.832222, 0.124718, 18.024645], [5.756823, 1.815533, 18.801413], [9.597798, -0.767301, 19.702138], [1.937961, 1.733438, 0.89931], [3.859425, 3.441793, 1.681066], [3.882285, 0.892662, 2.544091], [1.945736, 2.648542, 3.491938], [2.014936, 0.150927, 4.132297], [3.838062, 1.725764, 14.340937], [5.764535, 3.426952, 13.161535], [1.92158, 0.89887, 12.478447], [3.843633, 2.601035, 11.620713], [3.842433, 0.04935, 10.703958], [1.917416, 1.746584, 9.880521], [3.841014, 3.467984, 9.049235], [3.862878, 0.920141, 8.160199], [5.755063, 2.597596, 7.291539], [1.986438, 0.161311, 6.604619], [3.841895, 1.818394, 5.380338], [7.67748, 7.80487, 15.556436], [7.676631, 5.254727, 16.211024], [5.752389, 6.97407, 17.132338], [5.758137, 4.420282, 18.022543], [7.678216, 6.112242, 18.795537], [3.831854, 3.524524, 19.674485], [3.85756, 6.033482, 0.888285], [5.802826, 7.741769, 1.665533], [5.775777, 5.154821, 2.55527], [3.9066, 6.90446, 3.405374], [3.872781, 4.365031, 4.171156], [5.760253, 6.028387, 14.33799], [7.690472, 7.730244, 13.157768], [3.84414, 5.194266, 12.486826], [5.766166, 6.894234, 11.631669], [5.768398, 4.341532, 10.707329], [3.838082, 6.045242, 9.895862], [5.779358, 7.760017, 9.066258], [5.75546, 5.183793, 8.148074], [7.627315, 6.866698, 7.329018], [3.850748, 4.383351, 6.566784], [5.669733, 6.104389, 5.389391], [1.912103, 3.508832, 15.555341], [1.912121, 0.956615, 16.213764], [7.676902, 2.677158, 17.125076], [7.674716, 0.123511, 18.022827], [1.911698, 1.815462, 18.7927], [5.752614, -0.764493, 19.694782], [5.793578, 1.742806, 0.88486], [7.714529, 3.432468, 1.662321], [7.698587, 0.890663, 2.585983], [5.767137, 2.581404, 3.483196], [5.774036, 0.046863, 4.167222], [7.685891, 1.723652, 14.336549], [1.923006, 3.428103, 13.159881], [5.761375, 0.897924, 12.480383], [7.688329, 2.597431, 11.632437], [7.687036, 0.045299, 10.695788], [5.771703, 1.752023, 9.891471], [7.692384, 3.455243, 9.065217], [7.680198, 0.915553, 8.120257], [1.929818, 2.654486, 7.282856], [5.7555, 0.068525, 6.572474], [7.722883, 1.780113, 5.374712], [3.83296, 7.808696, 15.558053], [3.834579, 5.256487, 16.211035], [1.913463, 6.975443, 17.131028], [1.908247, 4.42329, 18.019996], [3.83254, 6.115673, 18.807816], [7.678149, 3.53049, 19.693059], [7.713021, 6.031308, 0.887027], [1.943002, 7.718959, 1.701681], [1.934248, 5.158364, 2.576864], [7.626196, 6.846969, 3.443626], [7.661954, 4.276205, 4.17578], [1.915214, 6.026671, 14.351214], [3.839814, 7.724638, 13.158945], [7.686829, 5.195144, 12.492422], [1.919421, 6.902878, 11.616274], [1.921195, 4.337121, 10.722263], [7.690005, 6.043413, 9.892386], [1.922283, 7.741268, 9.034285], [1.916481, 5.186493, 8.129144], [3.880031, 6.91515, 7.365369], [7.644356, 4.307769, 6.565721], [1.353186, 6.769614, 5.363136]]}}, {"cell": "Σ5(210) tilt boundary with one Cl", "site": "in place of one Ir, 0.9 Å from site 2, 4 neighbours at 2.23–2.50 Å and the next at 2.85", "energy_from_the_grain_eV": -1.928, "k_mesh": [4, 4, 2], "energy_eV": -1040605.8386399072, "stress_GPa": [[3.4967, 0.0261, -0.1019], [0.0261, 3.1655, -0.141], [-0.1019, -0.141, -1.3545]], "total_site_moment_bohr_magnetons": 0.0, "start_made_by": "relaxation in the learned potential PET-OMat", "start_angstrom": {"symbols": ["Ir", "Ir", "Ir", "Ir", "Ir", "Ir", "Ir", "Ir", "Ir", "Ir", "Ir", "Ir", "Ir", "Ir", "Ir", "Ir", "Ir", "Ir", "Ir", "Ir", "Ir", "Ir", "Ir", "Ir", "Ir", "Ir", "Ir", "Ir", "Ir", "Ir", "Ir", "Ir", "Ir", "Ir", "Ir", "Ir", "Ir", "Ir", "Ir", "Ir", "Ir", "Ir", "Ir", "Ir", "Ir", "Ir", "Ir", "Ir", "Ir", "Ir", "Ir", "Ir", "Ir", "Ir", "Ir", "Ir", "Ir", "Ir", "Ir", "Ir", "Ir", "Ir", "Ir", "Ir", "Ir", "Ir", "Ir", "Ir", "Ir", "Ir", "Ir", "Ir", "Ir", "Ir", "Ir", "Ir", "Ir", "Ir", "Cl", "Ir", "Ir", "Ir", "Ir", "Ir", "Ir", "Ir", "Ir", "Ir"], "cell": [[7.6886, 0.0, 0.0], [0.0, 8.596116, 0.0], [1.890114, -0.787977, 19.69206]], "positions": [[5.773825, 3.44007, 15.571651], [5.745654, 0.886672, 16.225436], [3.826487, 2.610037, 17.144608], [3.825829, 0.019925, 17.991095], [5.739711, 1.734185, 18.813262], [9.58879, -0.841813, 19.702645], [1.935466, 1.650387, 0.890005], [3.854521, 3.350406, 1.686461], [3.85455, 0.803691, 2.582106], [1.936707, 2.529478, 3.502249], [1.934737, -0.031615, 4.161929], [3.827948, 2.053752, 14.438911], [5.762993, 3.541794, 13.145574], [1.834062, 1.005298, 12.386274], [3.83437, 2.69415, 11.586811], [3.836339, 0.134737, 10.65657], [1.913994, 1.845851, 9.830039], [3.835958, 3.548463, 9.017347], [3.836853, 0.987392, 8.098351], [5.76288, 2.683227, 7.242815], [1.915623, 0.15521, 6.56302], [3.841662, 1.812294, 5.426452], [7.669561, 7.723544, 15.544187], [7.670871, 5.193748, 16.243964], [5.749734, 6.898446, 17.127174], [5.750598, 4.339083, 18.041796], [7.670693, 6.036803, 18.812591], [3.824676, 3.459853, 19.718614], [3.858359, 5.956531, 0.914726], [5.779456, 7.653295, 1.685223], [5.778474, 5.103185, 2.590013], [3.857033, 6.831041, 3.504977], [3.857854, 4.264803, 4.168943], [5.779307, 5.965655, 14.387559], [7.678695, 7.819331, 13.138714], [3.834084, 5.274679, 12.423711], [5.742078, 6.970429, 11.628096], [5.757679, 4.433087, 10.679755], [3.835647, 6.157963, 9.903364], [5.754786, 7.844279, 9.03537], [5.768381, 5.291589, 8.117996], [7.68239, 6.985478, 7.242957], [3.83608, 4.469307, 6.570261], [5.762986, 6.113943, 5.406524], [1.878163, 3.439854, 15.570852], [1.908404, 0.886943, 16.22546], [7.670861, 2.602524, 17.14706], [7.670312, 0.041226, 18.027527], [1.911972, 1.733924, 18.812546], [5.749965, -0.842288, 19.702561], [5.779295, 1.659316, 0.911023], [7.703696, 3.350218, 1.684797], [7.702776, 0.80647, 2.583587], [5.773842, 2.531136, 3.505853], [5.781407, -0.02993, 4.162814], [7.67161, 1.710072, 14.411288], [1.906772, 3.54535, 13.145142], [5.834195, 1.00463, 12.384675], [7.679432, 2.711048, 11.578849], [7.680136, 0.139044, 10.660522], [5.757243, 1.845894, 9.830177], [7.680035, 3.547401, 9.012924], [7.681231, 0.978092, 8.093443], [1.912759, 2.683385, 7.242334], [5.755075, 0.15477, 6.563331], [7.686976, 1.805345, 5.391675], [3.827564, 7.64406, 15.501033], [3.8272, 5.168855, 16.226153], [1.903472, 6.898161, 17.125589], [1.901231, 4.339079, 18.041231], [3.825527, 6.033907, 18.810718], [7.669624, 3.452861, 19.715014], [7.700564, 5.956001, 0.914657], [1.934499, 7.65258, 1.681903], [1.934428, 5.106594, 2.593695], [7.698019, 6.828776, 3.503732], [7.702426, 4.261143, 4.166901], [1.876448, 5.966799, 14.389615], [3.826217, 8.515049, 13.461753], [7.677602, 5.285283, 12.471536], [1.925321, 6.970235, 11.624431], [1.912642, 4.432673, 10.679164], [7.680242, 6.13787, 9.852529], [1.917407, 7.844338, 9.034386], [1.905965, 5.291353, 8.117643], [3.83773, 6.975561, 7.257071], [7.679871, 4.468814, 6.565262], [1.922227, 6.111886, 5.403155]]}, "relaxed_by_dft_angstrom": {"symbols": ["Ir", "Ir", "Ir", "Ir", "Ir", "Ir", "Ir", "Ir", "Ir", "Ir", "Ir", "Ir", "Ir", "Ir", "Ir", "Ir", "Ir", "Ir", "Ir", "Ir", "Ir", "Ir", "Ir", "Ir", "Ir", "Ir", "Ir", "Ir", "Ir", "Ir", "Ir", "Ir", "Ir", "Ir", "Ir", "Ir", "Ir", "Ir", "Ir", "Ir", "Ir", "Ir", "Ir", "Ir", "Ir", "Ir", "Ir", "Ir", "Ir", "Ir", "Ir", "Ir", "Ir", "Ir", "Ir", "Ir", "Ir", "Ir", "Ir", "Ir", "Ir", "Ir", "Ir", "Ir", "Ir", "Ir", "Ir", "Ir", "Ir", "Ir", "Ir", "Ir", "Ir", "Ir", "Ir", "Ir", "Ir", "Ir", "Cl", "Ir", "Ir", "Ir", "Ir", "Ir", "Ir", "Ir", "Ir", "Ir"], "cell": [[7.6886, 0.0, 0.0], [0.0, 8.596116, 0.0], [1.890114, -0.787977, 19.69206]], "positions": [[5.776474, 3.441668, 15.578855], [5.749801, 0.884694, 16.224889], [3.824843, 2.613904, 17.150534], [3.824835, 0.018344, 17.995444], [5.740003, 1.729262, 18.808474], [9.587068, -0.845274, 19.704183], [1.934247, 1.647552, 0.887117], [3.853699, 3.346207, 1.686322], [3.852211, 0.801058, 2.580568], [1.933023, 2.527214, 3.507367], [1.934021, -0.036506, 4.162117], [3.82465, 2.091507, 14.475783], [5.76616, 3.531226, 13.143855], [1.839217, 0.98732, 12.373568], [3.83509, 2.698009, 11.577344], [3.83673, 0.146036, 10.647196], [1.916256, 1.847557, 9.826364], [3.837433, 3.550881, 9.012893], [3.838597, 0.991569, 8.08716], [5.763716, 2.687499, 7.237646], [1.917057, 0.157333, 6.562123], [3.841647, 1.811973, 5.426372], [7.668755, 7.726637, 15.553312], [7.67007, 5.189725, 16.228036], [5.748807, 6.892737, 17.124104], [5.74943, 4.337132, 18.04545], [7.668943, 6.032048, 18.808786], [3.82318, 3.4536, 19.719448], [3.857047, 5.952613, 0.913413], [5.7779, 7.644788, 1.684361], [5.775826, 5.099884, 2.591491], [3.85504, 6.826723, 3.50732], [3.855652, 4.258044, 4.170554], [5.789593, 5.973606, 14.391473], [7.681644, 7.809143, 13.140069], [3.83582, 5.267995, 12.428759], [5.73985, 6.968894, 11.619595], [5.755109, 4.43665, 10.681219], [3.836727, 6.156562, 9.901432], [5.755406, 7.847502, 9.031945], [5.773522, 5.29408, 8.116937], [7.683388, 6.987102, 7.237091], [3.838064, 4.473686, 6.571661], [5.758894, 6.121809, 5.413015], [1.872266, 3.441008, 15.578679], [1.901325, 0.884217, 16.223108], [7.668898, 2.611696, 17.147933], [7.66865, 0.039154, 18.029133], [1.908753, 1.728672, 18.806807], [5.749161, -0.845737, 19.7036], [5.777418, 1.653789, 0.911013], [7.701602, 3.346226, 1.683375], [7.702248, 0.804059, 2.581656], [5.774562, 2.528, 3.507465], [5.779521, -0.032268, 4.16153], [7.671255, 1.71246, 14.413971], [1.906065, 3.536542, 13.143559], [5.833735, 0.985083, 12.370769], [7.680509, 2.707459, 11.576631], [7.681813, 0.135967, 10.664535], [5.757795, 1.847998, 9.825831], [7.681768, 3.544295, 9.008769], [7.681808, 0.978263, 8.094495], [1.913814, 2.687049, 7.238075], [5.756927, 0.155716, 6.561266], [7.687862, 1.81228, 5.405337], [3.824992, 7.648145, 15.518204], [3.825564, 5.172949, 16.226267], [1.901696, 6.89404, 17.123134], [1.900126, 4.338093, 18.045151], [3.824012, 6.029008, 18.808867], [7.668445, 3.448092, 19.719258], [7.69863, 5.951833, 0.914366], [1.932745, 7.647896, 1.680315], [1.934105, 5.105308, 2.59542], [7.695712, 6.8279, 3.508827], [7.701709, 4.257243, 4.166626], [1.867712, 5.975337, 14.392597], [3.842627, 8.582694, 13.495157], [7.678845, 5.277193, 12.462046], [1.931686, 6.969307, 11.619449], [1.91813, 4.436639, 10.679369], [7.681374, 6.135832, 9.84096], [1.919205, 7.84745, 9.031869], [1.902802, 5.294393, 8.115486], [3.838385, 6.97523, 7.249275], [7.680936, 4.470571, 6.559569], [1.928128, 6.118887, 5.410346]]}}, {"cell": "Σ5(210) tilt boundary with one Cl", "site": "in place of one Ir, 0.8 Å from site 1, 4 neighbours at 2.23–2.52 Å and the next at 2.86", "energy_from_the_grain_eV": -1.848, "k_mesh": [4, 4, 2], "energy_eV": -1040605.7575742922, "stress_GPa": [[3.3817, -0.0094, -0.1138], [-0.0094, 3.0769, -0.3369], [-0.1138, -0.3369, -1.3753]], "total_site_moment_bohr_magnetons": 0.0, "start_made_by": "relaxation in the learned potential PET-OMat", "start_angstrom": {"symbols": ["Ir", "Ir", "Ir", "Ir", "Ir", "Ir", "Ir", "Ir", "Ir", "Ir", "Ir", "Ir", "Ir", "Ir", "Ir", "Ir", "Ir", "Ir", "Ir", "Ir", "Ir", "Ir", "Cl", "Ir", "Ir", "Ir", "Ir", "Ir", "Ir", "Ir", "Ir", "Ir", "Ir", "Ir", "Ir", "Ir", "Ir", "Ir", "Ir", "Ir", "Ir", "Ir", "Ir", "Ir", "Ir", "Ir", "Ir", "Ir", "Ir", "Ir", "Ir", "Ir", "Ir", "Ir", "Ir", "Ir", "Ir", "Ir", "Ir", "Ir", "Ir", "Ir", "Ir", "Ir", "Ir", "Ir", "Ir", "Ir", "Ir", "Ir", "Ir", "Ir", "Ir", "Ir", "Ir", "Ir", "Ir", "Ir", "Ir", "Ir", "Ir", "Ir", "Ir", "Ir", "Ir", "Ir", "Ir", "Ir"], "cell": [[7.6886, 0.0, 0.0], [0.0, 8.596116, 0.0], [1.890114, -0.787977, 19.69206]], "positions": [[5.739364, 3.589943, 15.565244], [5.658928, 1.038668, 16.286051], [3.825358, 2.749417, 17.167621], [3.824674, 0.18534, 18.059567], [5.748656, 1.882623, 18.841466], [9.586763, -0.712456, 19.708682], [1.933629, 1.791667, 0.928165], [3.857979, 3.490532, 1.709911], [3.853894, 0.920455, 2.601259], [1.932251, 2.639476, 3.518378], [1.933368, 0.105834, 4.174156], [3.832272, 1.686383, 14.263602], [5.736893, 3.375152, 13.141551], [1.907166, 0.836848, 12.457851], [3.83496, 2.534554, 11.607484], [3.835878, -0.023871, 10.698035], [1.909372, 1.682047, 9.85761], [3.836156, 3.384215, 9.03554], [3.837619, 0.835669, 8.119252], [5.764018, 2.542481, 7.264785], [1.906319, -0.002606, 6.574962], [3.847907, 1.795244, 5.361906], [7.674715, 8.50075, 15.256211], [7.669849, 5.306036, 16.256912], [5.746426, 7.010971, 17.131895], [5.748444, 4.477795, 18.044695], [7.668544, 6.196089, 18.777419], [3.823825, 3.586081, 19.726831], [3.845774, 6.100623, 0.90937], [5.777884, 7.778431, 1.70145], [5.777143, 5.226211, 2.597168], [3.854316, 6.93675, 3.51271], [3.853728, 4.405399, 4.171526], [5.723786, 5.949983, 14.292012], [7.678672, 7.592214, 13.216921], [3.834249, 5.14192, 12.436861], [5.759293, 6.831586, 11.623548], [5.755463, 4.274065, 10.682122], [3.836207, 5.982038, 9.854203], [5.75487, 7.688471, 9.047235], [5.758227, 5.135195, 8.119924], [7.68199, 6.843761, 7.26652], [3.835382, 4.294457, 6.569475], [5.768874, 6.094813, 5.358072], [1.909028, 3.592823, 15.566279], [1.993038, 1.039805, 16.284293], [7.669554, 2.729765, 17.145991], [7.669191, 0.180668, 18.066308], [1.900182, 1.882377, 18.841371], [5.750272, -0.712166, 19.708765], [5.77807, 1.792069, 0.92007], [7.697437, 3.490164, 1.710204], [7.700346, 0.920336, 2.600746], [5.775957, 2.633734, 3.496025], [5.777847, 0.099538, 4.171601], [7.67546, 2.03279, 14.314361], [1.933117, 3.373349, 13.14316], [5.761868, 0.83716, 12.45871], [7.679048, 2.542316, 11.602748], [7.679833, -0.046492, 10.732379], [5.762571, 1.682387, 9.857437], [7.680908, 3.387784, 9.033243], [7.681541, 0.820228, 8.152007], [1.91204, 2.54176, 7.266906], [5.765054, 0.000649, 6.573224], [7.690813, 1.79508, 5.358279], [3.824618, 7.861932, 15.566544], [3.827026, 5.3101, 16.204125], [1.904319, 7.01086, 17.13194], [1.902065, 4.477695, 18.044916], [3.824897, 6.173443, 18.830948], [7.668594, 3.589805, 19.721807], [7.710811, 6.100827, 0.90937], [1.933709, 7.792775, 1.710534], [1.932983, 5.220988, 2.594487], [7.698027, 6.936442, 3.512492], [7.701953, 4.405111, 4.171357], [1.938594, 5.949786, 14.290874], [3.835141, 7.653742, 13.164939], [7.678846, 5.120493, 12.452044], [1.910719, 6.831346, 11.623797], [1.915622, 4.27386, 10.68308], [7.680176, 5.979721, 9.855545], [1.918023, 7.687947, 9.049133], [1.916523, 5.135393, 8.120327], [3.838324, 6.845885, 7.263507], [7.680052, 4.296232, 6.569541], [1.925607, 6.094216, 5.364175]]}, "relaxed_by_dft_angstrom": {"symbols": ["Ir", "Ir", "Ir", "Ir", "Ir", "Ir", "Ir", "Ir", "Ir", "Ir", "Ir", "Ir", "Ir", "Ir", "Ir", "Ir", "Ir", "Ir", "Ir", "Ir", "Ir", "Ir", "Cl", "Ir", "Ir", "Ir", "Ir", "Ir", "Ir", "Ir", "Ir", "Ir", "Ir", "Ir", "Ir", "Ir", "Ir", "Ir", "Ir", "Ir", "Ir", "Ir", "Ir", "Ir", "Ir", "Ir", "Ir", "Ir", "Ir", "Ir", "Ir", "Ir", "Ir", "Ir", "Ir", "Ir", "Ir", "Ir", "Ir", "Ir", "Ir", "Ir", "Ir", "Ir", "Ir", "Ir", "Ir", "Ir", "Ir", "Ir", "Ir", "Ir", "Ir", "Ir", "Ir", "Ir", "Ir", "Ir", "Ir", "Ir", "Ir", "Ir", "Ir", "Ir", "Ir", "Ir", "Ir", "Ir"], "cell": [[7.6886, 0.0, 0.0], [0.0, 8.596116, 0.0], [1.890114, -0.787977, 19.69206]], "positions": [[5.739445, 3.574673, 15.567457], [5.659114, 1.018789, 16.300764], [3.823785, 2.746403, 17.160772], [3.823014, 0.17984, 18.057763], [5.747732, 1.88473, 18.85101], [9.584293, -0.709679, 19.708316], [1.932561, 1.797219, 0.928457], [3.85562, 3.498534, 1.71549], [3.853444, 0.927278, 2.605437], [1.932141, 2.640609, 3.516924], [1.932214, 0.113683, 4.17646], [3.834715, 1.678688, 14.261089], [5.733595, 3.384031, 13.135318], [1.915819, 0.837312, 12.454199], [3.835928, 2.53857, 11.608077], [3.837351, -0.023263, 10.697159], [1.911629, 1.677365, 9.859518], [3.837158, 3.374021, 9.035559], [3.837977, 0.829386, 8.122258], [5.764105, 2.538302, 7.259433], [1.908644, -0.014677, 6.577478], [3.847973, 1.792383, 5.351199], [7.666937, 8.547619, 15.219874], [7.668409, 5.295753, 16.26407], [5.748155, 7.003671, 17.134456], [5.749722, 4.481022, 18.042299], [7.668174, 6.196061, 18.787247], [3.82297, 3.585246, 19.728242], [3.842583, 6.106061, 0.909137], [5.776037, 7.783443, 1.706741], [5.776045, 5.230992, 2.597265], [3.85527, 6.941906, 3.509984], [3.851904, 4.41822, 4.172795], [5.715006, 5.953246, 14.291879], [7.680505, 7.608112, 13.20019], [3.835432, 5.139055, 12.445989], [5.75983, 6.821246, 11.633281], [5.757165, 4.275012, 10.678359], [3.836879, 5.977876, 9.854298], [5.754866, 7.678752, 9.051771], [5.758438, 5.129895, 8.122897], [7.682161, 6.83707, 7.261902], [3.837956, 4.281366, 6.568972], [5.772642, 6.095966, 5.340484], [1.90854, 3.578398, 15.568167], [1.989735, 1.020843, 16.297596], [7.669007, 2.726501, 17.151392], [7.667882, 0.184401, 18.071699], [1.899027, 1.884029, 18.851101], [5.750375, -0.709142, 19.708692], [5.777207, 1.798323, 0.923836], [7.697149, 3.498285, 1.716197], [7.698325, 0.928266, 2.607166], [5.773258, 2.640605, 3.500431], [5.776789, 0.110034, 4.174157], [7.679145, 2.075782, 14.3151], [1.939641, 3.382928, 13.136068], [5.75597, 0.838038, 12.453154], [7.680639, 2.540595, 11.602707], [7.680985, -0.043798, 10.725596], [5.762875, 1.67796, 9.857645], [7.682386, 3.375601, 9.036658], [7.682835, 0.817243, 8.151911], [1.913832, 2.538189, 7.259955], [5.765015, -0.012578, 6.575987], [7.694208, 1.794415, 5.335223], [3.824003, 7.848689, 15.571332], [3.826098, 5.29936, 16.205204], [1.900067, 7.003349, 17.133662], [1.897907, 4.481026, 18.043011], [3.823235, 6.168845, 18.843151], [7.667322, 3.593772, 19.72384], [7.711405, 6.106546, 0.909094], [1.932658, 7.799482, 1.714345], [1.931475, 5.230677, 2.601931], [7.694216, 6.941166, 3.507855], [7.701528, 4.418788, 4.172566], [1.949851, 5.955017, 14.291881], [3.836609, 7.660446, 13.16083], [7.680091, 5.12712, 12.452149], [1.911516, 6.821504, 11.634249], [1.916794, 4.275107, 10.678825], [7.681691, 5.973858, 9.853257], [1.919841, 7.677559, 9.052459], [1.91792, 5.130717, 8.121039], [3.840517, 6.838091, 7.259158], [7.679223, 4.283255, 6.569407], [1.926755, 6.094899, 5.343798]]}}, {"cell": "clean Σ9(221) tilt boundary", "k_mesh": [4, 4, 2], "energy_eV": -1147066.0286513057, "stress_GPa": [[1.8334, -0.0, -0.0], [-0.0, 0.2645, -0.0], [-0.0, -0.0, -0.5815]], "total_site_moment_bohr_magnetons": 0.0, "start_made_by": "relaxation in the learned potential PET-OMat", "start_angstrom": {"symbols": ["Ir", "Ir", "Ir", "Ir", "Ir", "Ir", "Ir", "Ir", "Ir", "Ir", "Ir", "Ir", "Ir", "Ir", "Ir", "Ir", "Ir", "Ir", "Ir", "Ir", "Ir", "Ir", "Ir", "Ir", "Ir", "Ir", "Ir", "Ir", "Ir", "Ir", "Ir", "Ir", "Ir", "Ir", "Ir", "Ir", "Ir", "Ir", "Ir", "Ir", "Ir", "Ir", "Ir", "Ir", "Ir", "Ir", "Ir", "Ir", "Ir", "Ir", "Ir", "Ir", "Ir", "Ir", "Ir", "Ir", "Ir", "Ir", "Ir", "Ir", "Ir", "Ir", "Ir", "Ir", "Ir", "Ir", "Ir", "Ir", "Ir", "Ir", "Ir", "Ir", "Ir", "Ir", "Ir", "Ir", "Ir", "Ir", "Ir", "Ir", "Ir", "Ir", "Ir", "Ir", "Ir", "Ir", "Ir", "Ir", "Ir", "Ir", "Ir", "Ir", "Ir", "Ir", "Ir", "Ir"], "cell": [[8.154992, 0.0, -0.0], [-0.0, 8.154992, -0.0], [0.0, 0.0, 21.099792]], "positions": [[0.678684, 7.547526, 16.382604], [2.037849, 1.568102, 17.001145], [0.678684, 3.905621, 17.550378], [2.037849, 6.122814, 18.220064], [0.678684, 0.233562, 18.90288], [2.037849, 2.520916, 19.515899], [0.678684, 4.768518, 20.141892], [2.037849, 7.015633, 20.797578], [0.678684, 1.164961, 0.329285], [2.037849, 3.412075, 0.98497], [0.678684, 5.659678, 1.610963], [2.037849, 7.947032, 2.223982], [0.678684, 2.05778, 2.906798], [2.037849, 4.274973, 3.576485], [0.678684, 6.612492, 4.125717], [2.037849, 0.633068, 4.744258], [2.037849, 3.47003, 15.294155], [0.678684, 5.645598, 14.675613], [2.037849, 7.983117, 14.126381], [0.678684, 2.045318, 13.456694], [2.037849, 4.311058, 12.773879], [0.678684, 6.598411, 12.160859], [2.037849, 0.691023, 11.534866], [0.678684, 2.938137, 10.879181], [2.037849, 5.242457, 10.247682], [0.678684, 7.489571, 9.591996], [2.037849, 1.582182, 8.966003], [0.678684, 3.869536, 8.352984], [2.037849, 6.135276, 7.670168], [0.678684, 0.197477, 7.000481], [2.037849, 2.534996, 6.451249], [0.678684, 4.710563, 5.832708], [3.397014, 7.547526, 16.382604], [4.75618, 1.568102, 17.001145], [3.397014, 3.905621, 17.550378], [4.75618, 6.122814, 18.220064], [3.397014, 0.233562, 18.90288], [4.75618, 2.520916, 19.515899], [3.397014, 4.768518, 20.141892], [4.75618, 7.015633, 20.797578], [3.397014, 1.164961, 0.329285], [4.75618, 3.412075, 0.98497], [3.397014, 5.659678, 1.610963], [4.75618, 7.947032, 2.223982], [3.397014, 2.05778, 2.906798], [4.75618, 4.274973, 3.576485], [3.397014, 6.612492, 4.125717], [4.75618, 0.633068, 4.744258], [4.75618, 3.47003, 15.294155], [3.397014, 5.645598, 14.675613], [4.75618, 7.983117, 14.126381], [3.397014, 2.045318, 13.456694], [4.75618, 4.311058, 12.773879], [3.397014, 6.598411, 12.160859], [4.75618, 0.691023, 11.534866], [3.397014, 2.938137, 10.879181], [4.75618, 5.242457, 10.247682], [3.397014, 7.489571, 9.591996], [4.75618, 1.582182, 8.966003], [3.397014, 3.869536, 8.352984], [4.75618, 6.135276, 7.670168], [3.397014, 0.197477, 7.000481], [4.75618, 2.534996, 6.451249], [3.397014, 4.710563, 5.832708], [6.115345, 7.547526, 16.382604], [7.47451, 1.568102, 17.001145], [6.115345, 3.905621, 17.550378], [7.47451, 6.122814, 18.220064], [6.115345, 0.233562, 18.90288], [7.47451, 2.520916, 19.515899], [6.115345, 4.768518, 20.141892], [7.47451, 7.015633, 20.797578], [6.115345, 1.164961, 0.329285], [7.47451, 3.412075, 0.98497], [6.115345, 5.659678, 1.610963], [7.47451, 7.947032, 2.223982], [6.115345, 2.05778, 2.906798], [7.47451, 4.274973, 3.576485], [6.115345, 6.612492, 4.125717], [7.47451, 0.633068, 4.744258], [7.47451, 3.47003, 15.294155], [6.115345, 5.645598, 14.675613], [7.47451, 7.983117, 14.126381], [6.115345, 2.045318, 13.456694], [7.47451, 4.311058, 12.773879], [6.115345, 6.598411, 12.160859], [7.47451, 0.691023, 11.534866], [6.115345, 2.938137, 10.879181], [7.47451, 5.242457, 10.247682], [6.115345, 7.489571, 9.591996], [7.47451, 1.582182, 8.966003], [6.115345, 3.869536, 8.352984], [7.47451, 6.135276, 7.670168], [6.115345, 0.197477, 7.000481], [7.47451, 2.534996, 6.451249], [6.115345, 4.710563, 5.832708]]}, "relaxed_by_dft_angstrom": {"symbols": ["Ir", "Ir", "Ir", "Ir", "Ir", "Ir", "Ir", "Ir", "Ir", "Ir", "Ir", "Ir", "Ir", "Ir", "Ir", "Ir", "Ir", "Ir", "Ir", "Ir", "Ir", "Ir", "Ir", "Ir", "Ir", "Ir", "Ir", "Ir", "Ir", "Ir", "Ir", "Ir", "Ir", "Ir", "Ir", "Ir", "Ir", "Ir", "Ir", "Ir", "Ir", "Ir", "Ir", "Ir", "Ir", "Ir", "Ir", "Ir", "Ir", "Ir", "Ir", "Ir", "Ir", "Ir", "Ir", "Ir", "Ir", "Ir", "Ir", "Ir", "Ir", "Ir", "Ir", "Ir", "Ir", "Ir", "Ir", "Ir", "Ir", "Ir", "Ir", "Ir", "Ir", "Ir", "Ir", "Ir", "Ir", "Ir", "Ir", "Ir", "Ir", "Ir", "Ir", "Ir", "Ir", "Ir", "Ir", "Ir", "Ir", "Ir", "Ir", "Ir", "Ir", "Ir", "Ir", "Ir"], "cell": [[8.154992, 0.0, 0.0], [0.0, 8.154992, 0.0], [0.0, 0.0, 21.099792]], "positions": [[0.678684, 7.545888, 16.38492], [2.037849, 1.570684, 17.001406], [0.678684, 3.912919, 17.555837], [2.037849, 6.133328, 18.237597], [0.678684, 0.245421, 18.905398], [2.037849, 2.519576, 19.513213], [0.678684, 4.77002, 20.144828], [2.037849, 7.016906, 20.796733], [0.678684, 1.163688, 0.330129], [2.037849, 3.410573, 0.982035], [0.678684, 5.661018, 1.613649], [2.037849, 7.935173, 2.221464], [0.678684, 2.047265, 2.889265], [2.037849, 4.267675, 3.571025], [0.678684, 6.609909, 4.125457], [2.037849, 0.634706, 4.741943], [2.037849, 3.468392, 15.291839], [0.678684, 5.64818, 14.675353], [2.037849, 7.990415, 14.120921], [0.678684, 2.055832, 13.439161], [2.037849, 4.322917, 12.77136], [0.678684, 6.597072, 12.163545], [2.037849, 0.692524, 11.531931], [0.678684, 2.93941, 10.880025], [2.037849, 5.241184, 10.246837], [0.678684, 7.488069, 9.594932], [2.037849, 1.583522, 8.963317], [0.678684, 3.857677, 8.355502], [2.037849, 6.124761, 7.687701], [0.678684, 0.190179, 7.005941], [2.037849, 2.532413, 6.45151], [0.678684, 4.712202, 5.835024], [3.397014, 7.545888, 16.38492], [4.75618, 1.570684, 17.001406], [3.397014, 3.912919, 17.555837], [4.75618, 6.133328, 18.237597], [3.397014, 0.245421, 18.905398], [4.75618, 2.519576, 19.513213], [3.397014, 4.77002, 20.144828], [4.75618, 7.016906, 20.796733], [3.397014, 1.163688, 0.330129], [4.75618, 3.410573, 0.982035], [3.397014, 5.661018, 1.613649], [4.75618, 7.935173, 2.221464], [3.397014, 2.047265, 2.889265], [4.75618, 4.267675, 3.571025], [3.397014, 6.609909, 4.125457], [4.75618, 0.634706, 4.741943], [4.75618, 3.468392, 15.291839], [3.397014, 5.64818, 14.675353], [4.75618, 7.990415, 14.120921], [3.397014, 2.055832, 13.439161], [4.75618, 4.322917, 12.77136], [3.397014, 6.597072, 12.163545], [4.75618, 0.692524, 11.531931], [3.397014, 2.93941, 10.880025], [4.75618, 5.241184, 10.246837], [3.397014, 7.488069, 9.594932], [4.75618, 1.583522, 8.963317], [3.397014, 3.857677, 8.355502], [4.75618, 6.124761, 7.687701], [3.397014, 0.190179, 7.005941], [4.75618, 2.532413, 6.45151], [3.397014, 4.712202, 5.835024], [6.115345, 7.545888, 16.38492], [7.47451, 1.570684, 17.001406], [6.115345, 3.912919, 17.555837], [7.47451, 6.133328, 18.237597], [6.115345, 0.245421, 18.905398], [7.47451, 2.519576, 19.513213], [6.115345, 4.77002, 20.144828], [7.47451, 7.016906, 20.796733], [6.115345, 1.163688, 0.330129], [7.47451, 3.410573, 0.982035], [6.115345, 5.661018, 1.613649], [7.47451, 7.935173, 2.221464], [6.115345, 2.047265, 2.889265], [7.47451, 4.267675, 3.571025], [6.115345, 6.609909, 4.125457], [7.47451, 0.634706, 4.741943], [7.47451, 3.468392, 15.291839], [6.115345, 5.64818, 14.675353], [7.47451, 7.990415, 14.120921], [6.115345, 2.055832, 13.439161], [7.47451, 4.322917, 12.77136], [6.115345, 6.597072, 12.163545], [7.47451, 0.692524, 11.531931], [6.115345, 2.93941, 10.880025], [7.47451, 5.241184, 10.246837], [6.115345, 7.488069, 9.594932], [7.47451, 1.583522, 8.963317], [6.115345, 3.857677, 8.355502], [7.47451, 6.124761, 7.687701], [6.115345, 0.190179, 7.005941], [7.47451, 2.532413, 6.45151], [6.115345, 4.712202, 5.835024]]}}, {"cell": "Σ9(221) tilt boundary with one Cl", "site": "in place of one Ir, 0.7 Å from site 2, with like sites only 2.72 Å apart, 3 neighbours at 2.35–2.45 Å and the next at 2.70", "energy_from_the_grain_eV": -1.843, "k_mesh": [4, 4, 2], "energy_eV": -1136198.2775991848, "stress_GPa": [[1.5849, 0.0218, 0.1159], [0.0218, -0.6022, 0.1384], [0.1159, 0.1384, -1.3624]], "total_site_moment_bohr_magnetons": 0.0, "start_made_by": "relaxation in the learned potential PET-OMat", "start_angstrom": {"symbols": ["Ir", "Ir", "Ir", "Ir", "Ir", "Ir", "Ir", "Ir", "Ir", "Ir", "Ir", "Ir", "Ir", "Ir", "Ir", "Ir", "Ir", "Ir", "Ir", "Ir", "Ir", "Ir", "Ir", "Ir", "Ir", "Ir", "Ir", "Ir", "Ir", "Ir", "Ir", "Ir", "Ir", "Ir", "Ir", "Ir", "Ir", "Ir", "Ir", "Ir", "Ir", "Ir", "Ir", "Ir", "Ir", "Ir", "Ir", "Ir", "Ir", "Ir", "Ir", "Ir", "Ir", "Ir", "Ir", "Ir", "Ir", "Ir", "Ir", "Ir", "Ir", "Ir", "Ir", "Ir", "Ir", "Ir", "Ir", "Ir", "Ir", "Ir", "Ir", "Ir", "Ir", "Ir", "Ir", "Ir", "Ir", "Ir", "Ir", "Ir", "Ir", "Cl", "Ir", "Ir", "Ir", "Ir", "Ir", "Ir", "Ir", "Ir", "Ir", "Ir", "Ir", "Ir", "Ir", "Ir"], "cell": [[8.154992, 0.0, 0.0], [0.0, 8.154992, 0.0], [0.0, 0.0, 21.099792]], "positions": [[0.677932, 7.541247, 16.374011], [2.031838, 1.584005, 17.019606], [0.678403, 3.922327, 17.542489], [2.040303, 6.134463, 18.231616], [0.679624, 0.239841, 18.909673], [2.037346, 2.51854, 19.525821], [0.679108, 4.773588, 20.145096], [2.037235, 7.016136, 20.801138], [0.681604, 1.16309, 0.336152], [2.03898, 3.412852, 0.98531], [0.681032, 5.659384, 1.618713], [2.040825, 7.932338, 2.227125], [0.681605, 2.04732, 2.89315], [2.041826, 4.26526, 3.575577], [0.681065, 6.612, 4.126087], [2.042094, 0.634733, 4.744712], [2.039898, 3.465044, 15.291213], [0.727624, 5.657792, 14.64482], [2.039644, 7.993335, 14.107411], [0.684898, 2.067553, 13.434209], [2.051754, 4.303473, 12.762906], [0.669606, 6.605766, 12.170907], [2.043143, 0.696264, 11.526174], [0.682748, 2.949519, 10.866138], [2.045344, 5.251674, 10.248587], [0.683853, 7.496089, 9.58784], [2.043021, 1.606001, 8.978082], [0.684767, 3.87002, 8.348434], [2.043177, 6.134477, 7.687375], [0.688129, 0.196699, 7.003275], [2.043256, 2.537672, 6.449119], [0.685056, 4.719464, 5.834478], [3.391093, 7.567844, 16.38345], [4.752775, 1.56669, 17.027723], [3.402938, 3.903483, 17.563091], [4.746629, 6.138739, 18.268561], [3.39531, 0.244045, 18.915371], [4.751234, 2.515861, 19.529994], [3.398625, 4.77216, 20.149148], [4.759633, 7.018555, 20.808732], [3.395285, 1.162483, 0.339598], [4.757118, 3.410861, 0.988821], [3.397621, 5.659333, 1.618729], [4.759291, 7.93613, 2.224415], [3.398588, 2.048093, 2.893418], [4.760332, 4.26435, 3.577264], [3.400836, 6.612043, 4.125902], [4.761176, 0.634228, 4.745335], [4.751407, 3.39637, 15.274235], [3.384673, 5.666571, 14.670586], [4.74377, 8.058382, 14.098528], [3.40107, 2.068528, 13.431304], [4.767988, 4.320326, 12.720609], [3.424264, 6.605403, 12.161902], [4.765443, 0.703089, 11.518268], [3.40291, 2.946918, 10.861991], [4.766576, 5.25522, 10.239703], [3.403807, 7.497203, 9.590471], [4.762914, 1.596203, 8.94908], [3.404789, 3.868271, 8.344903], [4.760129, 6.132025, 7.680791], [3.39927, 0.200884, 7.009056], [4.762367, 2.542889, 6.439742], [3.400674, 4.719801, 5.833795], [6.121248, 7.591152, 16.353203], [7.478323, 1.564997, 17.007659], [6.128123, 3.85884, 17.616025], [7.478187, 6.135702, 18.243629], [6.11923, 0.24976, 18.915727], [7.483723, 2.516147, 19.524745], [6.117597, 4.773265, 20.15487], [7.475446, 7.015894, 20.805618], [6.117989, 1.161878, 0.333522], [7.477678, 3.411076, 0.986772], [6.117474, 5.659, 1.620524], [7.478006, 7.935024, 2.225013], [6.118221, 2.046921, 2.890439], [7.479449, 4.26413, 3.576511], [6.118276, 6.612066, 4.127897], [7.476594, 0.634211, 4.744821], [7.483685, 3.464885, 15.27572], [5.773447, 5.587488, 15.218849], [7.50036, 8.013033, 14.105223], [6.134028, 2.086659, 13.422922], [7.484109, 4.345505, 12.760818], [6.124093, 6.605662, 12.163346], [7.481359, 0.699616, 11.523717], [6.127512, 2.950177, 10.874652], [7.478669, 5.255101, 10.244537], [6.121442, 7.504286, 9.579548], [7.482296, 1.595942, 8.952087], [6.12347, 3.866888, 8.34919], [7.481516, 6.132028, 7.683303], [6.122211, 0.202143, 7.020121], [7.481533, 2.541756, 6.440994], [6.121344, 4.720373, 5.834428]]}, "relaxed_by_dft_angstrom": {"symbols": ["Ir", "Ir", "Ir", "Ir", "Ir", "Ir", "Ir", "Ir", "Ir", "Ir", "Ir", "Ir", "Ir", "Ir", "Ir", "Ir", "Ir", "Ir", "Ir", "Ir", "Ir", "Ir", "Ir", "Ir", "Ir", "Ir", "Ir", "Ir", "Ir", "Ir", "Ir", "Ir", "Ir", "Ir", "Ir", "Ir", "Ir", "Ir", "Ir", "Ir", "Ir", "Ir", "Ir", "Ir", "Ir", "Ir", "Ir", "Ir", "Ir", "Ir", "Ir", "Ir", "Ir", "Ir", "Ir", "Ir", "Ir", "Ir", "Ir", "Ir", "Ir", "Ir", "Ir", "Ir", "Ir", "Ir", "Ir", "Ir", "Ir", "Ir", "Ir", "Ir", "Ir", "Ir", "Ir", "Ir", "Ir", "Ir", "Ir", "Ir", "Ir", "Cl", "Ir", "Ir", "Ir", "Ir", "Ir", "Ir", "Ir", "Ir", "Ir", "Ir", "Ir", "Ir", "Ir", "Ir"], "cell": [[8.154992, 0.0, 0.0], [0.0, 8.154992, 0.0], [0.0, 0.0, 21.099792]], "positions": [[0.673858, 7.544607, 16.373869], [2.02754, 1.583336, 17.020593], [0.67903, 3.911894, 17.55289], [2.039025, 6.134661, 18.232225], [0.67771, 0.236138, 18.910559], [2.03486, 2.517983, 19.529555], [0.679803, 4.77661, 20.147699], [2.037739, 7.018787, 20.800572], [0.679301, 1.16297, 0.335354], [2.039192, 3.413589, 0.984313], [0.680233, 5.659778, 1.620378], [2.039562, 7.932915, 2.227729], [0.682154, 2.050446, 2.894761], [2.041699, 4.266784, 3.57682], [0.681625, 6.614744, 4.127469], [2.043479, 0.636914, 4.742871], [2.043528, 3.467032, 15.292274], [0.740333, 5.663278, 14.635302], [2.040232, 7.988993, 14.111121], [0.67781, 2.068074, 13.434035], [2.049975, 4.299696, 12.757145], [0.668954, 6.604146, 12.164218], [2.045593, 0.695844, 11.531071], [0.684486, 2.946442, 10.862967], [2.04684, 5.253608, 10.24479], [0.68509, 7.49667, 9.58701], [2.044228, 1.602503, 8.975324], [0.686811, 3.872201, 8.348559], [2.045595, 6.136106, 7.686155], [0.689258, 0.193729, 6.99587], [2.044265, 2.538685, 6.447966], [0.68561, 4.719513, 5.832942], [3.394505, 7.568185, 16.383464], [4.750622, 1.57137, 17.026769], [3.397897, 3.900164, 17.571592], [4.746129, 6.135999, 18.265518], [3.394606, 0.241812, 18.911567], [4.750392, 2.518781, 19.529241], [3.396789, 4.773427, 20.150479], [4.760117, 7.022109, 20.808383], [3.395987, 1.162978, 0.340167], [4.75656, 3.411857, 0.98887], [3.397962, 5.660961, 1.62054], [4.75727, 7.938386, 2.226028], [3.397364, 2.050813, 2.893632], [4.761211, 4.268272, 3.575099], [3.400539, 6.613899, 4.126669], [4.76052, 0.637437, 4.74603], [4.731057, 3.389, 15.27963], [3.371923, 5.665914, 14.667328], [4.757771, 8.051007, 14.101804], [3.40713, 2.066428, 13.431049], [4.765037, 4.315864, 12.71987], [3.431371, 6.60264, 12.160287], [4.768447, 0.703881, 11.519376], [3.400785, 2.944363, 10.861243], [4.771528, 5.255409, 10.239424], [3.407025, 7.497053, 9.591251], [4.763425, 1.594545, 8.947323], [3.405144, 3.870129, 8.34501], [4.761969, 6.134081, 7.677446], [3.397842, 0.200408, 7.004368], [4.763694, 2.544818, 6.444669], [3.402661, 4.720585, 5.832872], [6.116846, 7.578457, 16.361454], [7.47853, 1.571419, 16.999739], [6.1252, 3.864842, 17.617576], [7.475439, 6.132173, 18.23883], [6.120299, 0.246353, 18.912628], [7.481645, 2.52085, 19.523846], [6.117699, 4.773474, 20.153774], [7.474363, 7.017636, 20.806148], [6.117341, 1.162747, 0.331608], [7.476002, 3.410988, 0.986312], [6.116523, 5.660396, 1.61851], [7.477484, 7.937484, 2.226484], [6.118721, 2.049517, 2.892946], [7.477719, 4.269128, 3.571652], [6.118496, 6.612916, 4.129397], [7.477529, 0.637669, 4.744395], [7.497271, 3.478975, 15.269772], [5.755549, 5.548084, 15.242727], [7.499158, 8.003818, 14.109005], [6.137522, 2.089023, 13.427262], [7.482601, 4.343151, 12.757902], [6.124936, 6.612606, 12.164599], [7.484528, 0.697726, 11.525093], [6.130395, 2.947737, 10.876116], [7.47754, 5.257001, 10.24413], [6.123387, 7.51138, 9.574283], [7.48335, 1.594528, 8.949828], [6.123495, 3.870528, 8.352905], [7.485389, 6.133777, 7.677538], [6.1232, 0.203513, 7.018364], [7.482564, 2.542869, 6.446059], [6.122496, 4.720537, 5.835899]]}}, {"cell": "Σ9(221) tilt boundary with one Cl", "site": "in place of one Ir, 0.8 Å from site 1, with like sites only 2.72 Å apart, 3 neighbours at 2.25–2.33 Å and the next at 2.88", "energy_from_the_grain_eV": -1.423, "k_mesh": [4, 4, 2], "energy_eV": -1136197.8525467135, "stress_GPa": [[0.9596, -0.0, -0.0], [-0.0, -0.5878, 0.5401], [-0.0, 0.5401, -1.6974]], "total_site_moment_bohr_magnetons": 0.0, "start_made_by": "relaxation in the learned potential PET-OMat", "start_angstrom": {"symbols": ["Ir", "Ir", "Ir", "Ir", "Ir", "Ir", "Ir", "Ir", "Ir", "Ir", "Ir", "Ir", "Ir", "Ir", "Ir", "Ir", "Ir", "Ir", "Ir", "Ir", "Ir", "Ir", "Ir", "Ir", "Ir", "Ir", "Ir", "Ir", "Ir", "Ir", "Ir", "Ir", "Ir", "Ir", "Ir", "Ir", "Ir", "Ir", "Ir", "Ir", "Ir", "Ir", "Ir", "Ir", "Ir", "Ir", "Ir", "Ir", "Ir", "Ir", "Ir", "Ir", "Ir", "Ir", "Ir", "Ir", "Ir", "Ir", "Ir", "Ir", "Ir", "Ir", "Ir", "Ir", "Cl", "Ir", "Ir", "Ir", "Ir", "Ir", "Ir", "Ir", "Ir", "Ir", "Ir", "Ir", "Ir", "Ir", "Ir", "Ir", "Ir", "Ir", "Ir", "Ir", "Ir", "Ir", "Ir", "Ir", "Ir", "Ir", "Ir", "Ir", "Ir", "Ir", "Ir", "Ir"], "cell": [[8.154992, 0.0, 0.0], [0.0, 8.154992, 0.0], [0.0, 0.0, 21.099792]], "positions": [[0.72556, 7.560402, 16.378133], [2.038793, 1.584875, 16.999174], [0.675864, 3.874283, 17.567333], [2.038793, 6.078192, 18.223009], [0.666927, 0.240933, 18.886611], [2.038793, 2.501686, 19.529788], [0.677123, 4.761463, 20.157401], [2.038793, 7.014469, 20.801878], [0.682947, 1.146688, 0.341102], [2.038793, 3.393986, 0.995922], [0.682402, 5.648282, 1.621759], [2.038793, 7.923417, 2.230447], [0.680402, 2.039225, 2.900133], [2.038793, 4.254191, 3.588375], [0.679422, 6.607881, 4.125343], [2.038793, 0.629088, 4.750984], [2.038793, 3.51465, 15.296858], [0.679218, 5.69235, 14.650791], [2.038793, 8.040063, 14.116115], [0.680252, 2.101374, 13.436873], [2.038793, 4.358172, 12.760845], [0.67824, 6.643259, 12.159262], [2.038793, 0.733987, 11.52872], [0.6823, 2.978034, 10.877716], [2.038793, 5.282858, 10.248642], [0.679564, 7.523085, 9.592049], [2.038793, 1.615659, 8.957229], [0.680412, 3.887148, 8.355272], [2.038793, 6.153463, 7.689565], [0.678879, 0.221314, 7.013833], [2.038793, 2.555733, 6.444111], [0.678612, 4.734367, 5.842344], [3.352025, 7.560402, 16.378133], [4.765382, 1.53812, 16.977111], [3.401721, 3.874283, 17.567333], [4.703635, 6.100138, 18.28877], [3.410659, 0.240933, 18.886611], [4.750367, 2.492073, 19.524992], [3.400462, 4.761463, 20.157401], [4.753268, 7.005732, 20.810927], [3.394638, 1.146688, 0.341102], [4.751138, 3.401495, 0.9938], [3.395183, 5.648282, 1.621759], [4.755613, 7.925709, 2.232072], [3.397183, 2.039225, 2.900133], [4.757383, 4.257572, 3.582393], [3.398164, 6.607881, 4.125343], [4.756249, 0.633569, 4.750053], [4.763397, 3.506747, 15.302871], [3.398368, 5.69235, 14.650791], [4.750035, 8.056802, 14.129356], [3.397333, 2.101374, 13.436873], [4.758142, 4.356193, 12.76203], [3.399346, 6.643259, 12.159262], [4.757781, 0.736777, 11.51933], [3.395285, 2.978034, 10.877716], [4.758619, 5.278394, 10.244444], [3.398021, 7.523085, 9.592049], [4.757213, 1.618689, 8.965757], [3.397173, 3.887148, 8.355272], [4.757159, 6.153262, 7.687832], [3.398707, 0.221314, 7.013833], [4.757066, 2.553643, 6.446878], [3.398974, 4.734367, 5.842344], [6.116289, 6.79848, 16.557663], [7.467195, 1.53812, 16.977111], [6.116289, 3.810509, 17.6131], [7.528943, 6.100138, 18.28877], [6.116289, 0.274645, 18.946405], [7.482211, 2.492073, 19.524992], [6.116289, 4.742616, 20.171686], [7.47931, 7.005732, 20.810927], [6.116289, 1.149558, 0.349162], [7.48144, 3.401495, 0.9938], [6.116289, 5.652718, 1.621891], [7.476965, 7.925709, 2.232072], [6.116289, 2.034243, 2.88057], [7.475194, 4.257572, 3.582393], [6.116289, 6.610478, 4.130566], [7.476329, 0.633569, 4.750053], [7.46918, 3.506747, 15.302871], [6.116289, 5.694816, 14.590978], [7.482542, 8.056802, 14.129356], [6.116289, 2.08587, 13.452464], [7.474436, 4.356193, 12.76203], [6.116289, 6.66247, 12.160905], [7.474797, 0.736777, 11.51933], [6.116289, 2.979004, 10.880873], [7.473959, 5.278394, 10.244444], [6.116289, 7.523309, 9.585866], [7.475365, 1.618689, 8.965757], [6.116289, 3.887135, 8.35486], [7.475418, 6.153262, 7.687832], [6.116289, 0.22027, 7.009119], [7.475511, 2.553643, 6.446878], [6.116289, 4.731942, 5.84122]]}, "relaxed_by_dft_angstrom": {"symbols": ["Ir", "Ir", "Ir", "Ir", "Ir", "Ir", "Ir", "Ir", "Ir", "Ir", "Ir", "Ir", "Ir", "Ir", "Ir", "Ir", "Ir", "Ir", "Ir", "Ir", "Ir", "Ir", "Ir", "Ir", "Ir", "Ir", "Ir", "Ir", "Ir", "Ir", "Ir", "Ir", "Ir", "Ir", "Ir", "Ir", "Ir", "Ir", "Ir", "Ir", "Ir", "Ir", "Ir", "Ir", "Ir", "Ir", "Ir", "Ir", "Ir", "Ir", "Ir", "Ir", "Ir", "Ir", "Ir", "Ir", "Ir", "Ir", "Ir", "Ir", "Ir", "Ir", "Ir", "Ir", "Cl", "Ir", "Ir", "Ir", "Ir", "Ir", "Ir", "Ir", "Ir", "Ir", "Ir", "Ir", "Ir", "Ir", "Ir", "Ir", "Ir", "Ir", "Ir", "Ir", "Ir", "Ir", "Ir", "Ir", "Ir", "Ir", "Ir", "Ir", "Ir", "Ir", "Ir", "Ir"], "cell": [[8.154992, 0.0, 0.0], [0.0, 8.154992, 0.0], [0.0, 0.0, 21.099792]], "positions": [[0.726245, 7.575184, 16.376323], [2.038793, 1.597307, 17.014308], [0.678546, 3.882649, 17.569548], [2.038793, 6.094511, 18.233313], [0.666241, 0.243961, 18.891921], [2.038793, 2.502146, 19.539331], [0.680085, 4.764809, 20.157175], [2.038793, 7.021136, 20.803799], [0.682175, 1.149934, 0.346214], [2.038793, 3.39995, 0.997724], [0.682662, 5.650408, 1.624799], [2.038793, 7.925266, 2.233989], [0.682256, 2.041186, 2.901825], [2.038793, 4.254292, 3.588483], [0.678776, 6.607442, 4.127345], [2.038793, 0.628718, 4.749461], [2.038793, 3.513932, 15.296664], [0.680617, 5.697195, 14.65124], [2.038793, 8.039232, 14.120662], [0.678504, 2.092648, 13.440579], [2.038793, 4.34998, 12.759478], [0.678073, 6.63182, 12.151414], [2.038793, 0.733616, 11.528466], [0.680857, 2.972573, 10.874424], [2.038793, 5.276816, 10.247906], [0.680378, 7.519927, 9.590434], [2.038793, 1.610332, 8.952673], [0.681561, 3.885769, 8.352961], [2.038793, 6.15386, 7.686589], [0.678931, 0.219626, 7.009489], [2.038793, 2.553862, 6.444873], [0.678619, 4.733397, 5.84168], [3.351341, 7.575184, 16.376323], [4.751421, 1.560138, 16.999067], [3.39904, 3.882649, 17.569548], [4.704372, 6.10059, 18.285166], [3.411345, 0.243961, 18.891921], [4.751142, 2.499648, 19.529348], [3.397501, 4.764809, 20.157175], [4.754639, 7.006978, 20.81588], [3.39541, 1.149934, 0.346214], [4.753444, 3.404548, 0.995683], [3.394924, 5.650408, 1.624799], [4.755881, 7.928803, 2.236465], [3.39533, 2.041186, 2.901825], [4.75835, 4.259147, 3.58238], [3.39881, 6.607442, 4.127345], [4.756147, 0.633631, 4.749421], [4.765332, 3.509478, 15.301647], [3.396968, 5.697195, 14.65124], [4.746622, 8.030783, 14.09594], [3.399082, 2.092648, 13.440579], [4.753678, 4.3457, 12.758294], [3.399513, 6.63182, 12.151414], [4.754666, 0.732511, 11.517041], [3.396728, 2.972573, 10.874424], [4.75865, 5.275339, 10.240052], [3.397208, 7.519927, 9.590434], [4.757841, 1.614672, 8.960352], [3.396024, 3.885769, 8.352961], [4.75623, 6.152242, 7.682873], [3.398654, 0.219626, 7.009489], [4.757105, 2.552925, 6.446435], [3.398967, 4.733397, 5.84168], [6.116289, 6.778642, 16.557766], [7.481157, 1.560138, 16.999067], [6.116289, 3.819152, 17.622397], [7.528205, 6.10059, 18.285166], [6.116289, 0.27738, 18.933206], [7.481436, 2.499648, 19.529348], [6.116289, 4.745, 20.17624], [7.477938, 7.006978, 20.81588], [6.116289, 1.149341, 0.349841], [7.479134, 3.404548, 0.995683], [6.116289, 5.65706, 1.623167], [7.476696, 7.928803, 2.236465], [6.116289, 2.036357, 2.886391], [7.474227, 4.259147, 3.58238], [6.116289, 6.609028, 4.134151], [7.476431, 0.633631, 4.749421], [7.467246, 3.509478, 15.301647], [6.116289, 5.69512, 14.582222], [7.485956, 8.030783, 14.09594], [6.116289, 2.081553, 13.463711], [7.478899, 4.3457, 12.758294], [6.116289, 6.661161, 12.150802], [7.477911, 0.732511, 11.517041], [6.116289, 2.970643, 10.884579], [7.473928, 5.275339, 10.240052], [6.116289, 7.520929, 9.581581], [7.474736, 1.614672, 8.960352], [6.116289, 3.885734, 8.357518], [7.476348, 6.152242, 7.682873], [6.116289, 0.219282, 7.007279], [7.475472, 2.552925, 6.446435], [6.116289, 4.729896, 5.842731]]}}, {"cell": "Σ9(221) tilt boundary with one Cl", "site": "in place of one Ir, 0.8 Å from site 4, with like sites only 2.72 Å apart, 4 neighbours at 2.46–2.47 Å and the next at 2.92", "energy_from_the_grain_eV": -1.324, "k_mesh": [4, 4, 2], "energy_eV": -1136197.751793858, "stress_GPa": [[0.7599, -0.0, -0.0], [-0.0, -0.3218, -0.0638], [-0.0, -0.0638, -1.7901]], "total_site_moment_bohr_magnetons": 0.0, "start_made_by": "relaxation in the learned potential PET-OMat", "start_angstrom": {"symbols": ["Ir", "Ir", "Ir", "Ir", "Ir", "Ir", "Ir", "Ir", "Ir", "Ir", "Ir", "Ir", "Ir", "Ir", "Ir", "Ir", "Ir", "Ir", "Ir", "Ir", "Ir", "Ir", "Ir", "Ir", "Ir", "Ir", "Ir", "Ir", "Cl", "Ir", "Ir", "Ir", "Ir", "Ir", "Ir", "Ir", "Ir", "Ir", "Ir", "Ir", "Ir", "Ir", "Ir", "Ir", "Ir", "Ir", "Ir", "Ir", "Ir", "Ir", "Ir", "Ir", "Ir", "Ir", "Ir", "Ir", "Ir", "Ir", "Ir", "Ir", "Ir", "Ir", "Ir", "Ir", "Ir", "Ir", "Ir", "Ir", "Ir", "Ir", "Ir", "Ir", "Ir", "Ir", "Ir", "Ir", "Ir", "Ir", "Ir", "Ir", "Ir", "Ir", "Ir", "Ir", "Ir", "Ir", "Ir", "Ir", "Ir", "Ir", "Ir", "Ir", "Ir", "Ir", "Ir", "Ir"], "cell": [[8.154992, 0.0, 0.0], [0.0, 8.154992, 0.0], [0.0, 0.0, 21.099792]], "positions": [[0.679626, 7.550402, 16.398327], [2.038793, 1.57513, 17.008485], [0.680583, 3.917488, 17.558387], [2.038793, 6.137728, 18.246134], [0.679488, 0.25119, 18.912135], [2.038793, 2.524575, 19.518893], [0.678953, 4.77152, 20.147987], [2.038793, 7.023251, 20.797763], [0.678416, 1.169298, 0.334465], [2.038793, 3.412541, 0.988041], [0.680843, 5.662582, 1.597833], [2.038793, 7.944299, 2.220921], [0.676775, 2.048348, 2.899017], [2.038793, 4.279333, 3.573924], [0.667569, 6.598196, 4.074907], [2.038793, 0.65969, 4.75407], [2.038793, 3.470698, 15.296698], [0.678247, 5.649434, 14.699403], [2.038793, 7.987437, 14.136401], [0.680321, 2.053039, 13.46477], [2.038793, 4.323369, 12.795437], [0.682271, 6.594396, 12.180731], [2.038793, 0.690526, 11.553448], [0.681201, 2.943093, 10.906978], [2.038793, 5.246475, 10.2469], [0.681471, 7.476136, 9.62721], [2.038793, 1.571343, 9.001571], [0.683644, 3.852863, 8.390176], [2.038793, 6.388875, 6.926031], [0.641142, 0.241272, 7.062819], [2.038793, 2.550712, 6.49156], [0.632272, 4.684193, 5.844024], [3.397961, 7.550402, 16.398327], [4.757588, 1.573461, 17.007815], [3.397003, 3.917488, 17.558387], [4.757112, 6.136956, 18.245949], [3.398099, 0.25119, 18.912135], [4.757053, 2.525604, 19.516087], [3.398633, 4.77152, 20.147987], [4.758629, 7.021086, 20.79893], [3.39917, 1.169298, 0.334465], [4.757561, 3.410635, 0.989479], [3.396743, 5.662582, 1.597833], [4.758578, 7.941108, 2.2198], [3.400812, 2.048348, 2.899017], [4.753721, 4.272111, 3.565403], [3.410017, 6.598196, 4.074907], [4.752349, 0.625037, 4.750635], [4.761785, 3.468549, 15.302591], [3.399339, 5.649434, 14.699403], [4.755806, 7.988927, 14.14033], [3.397266, 2.053039, 13.46477], [4.755358, 4.326486, 12.792627], [3.395315, 6.594396, 12.180731], [4.753008, 0.691247, 11.554607], [3.396385, 2.943093, 10.906978], [4.74033, 5.243115, 10.263111], [3.396115, 7.476136, 9.62721], [4.754956, 1.587242, 8.993782], [3.393942, 3.852863, 8.390176], [4.817209, 6.103682, 7.752253], [3.436444, 0.241272, 7.062819], [4.757963, 2.517187, 6.47845], [3.445315, 4.684193, 5.844024], [6.116289, 7.550288, 16.396464], [7.47499, 1.573461, 17.007815], [6.116289, 3.918408, 17.562645], [7.475466, 6.136956, 18.245949], [6.116289, 0.250717, 18.912146], [7.475526, 2.525604, 19.516087], [6.116289, 4.772722, 20.151066], [7.47395, 7.021086, 20.79893], [6.116289, 1.167989, 0.333537], [7.475017, 3.410635, 0.989479], [6.116289, 5.661257, 1.619922], [7.474, 7.941108, 2.2198], [6.116289, 2.050673, 2.897006], [7.478858, 4.272111, 3.565403], [6.116289, 6.610962, 4.13581], [7.480229, 0.625037, 4.750635], [7.470794, 3.468549, 15.302591], [6.116289, 5.649483, 14.69159], [7.476773, 7.988927, 14.14033], [6.116289, 2.04695, 13.431723], [7.47722, 4.326486, 12.792627], [6.116289, 6.598747, 12.181489], [7.47957, 0.691247, 11.554607], [6.116289, 2.946197, 10.90412], [7.492248, 5.243115, 10.263111], [6.116289, 7.516387, 9.613567], [7.477622, 1.587242, 8.993782], [6.116289, 3.851189, 8.380215], [7.41537, 6.103682, 7.752253], [6.116289, 0.175183, 7.005796], [7.474615, 2.517187, 6.47845], [6.116289, 4.697647, 5.842765]]}, "relaxed_by_dft_angstrom": {"symbols": ["Ir", "Ir", "Ir", "Ir", "Ir", "Ir", "Ir", "Ir", "Ir", "Ir", "Ir", "Ir", "Ir", "Ir", "Ir", "Ir", "Ir", "Ir", "Ir", "Ir", "Ir", "Ir", "Ir", "Ir", "Ir", "Ir", "Ir", "Ir", "Cl", "Ir", "Ir", "Ir", "Ir", "Ir", "Ir", "Ir", "Ir", "Ir", "Ir", "Ir", "Ir", "Ir", "Ir", "Ir", "Ir", "Ir", "Ir", "Ir", "Ir", "Ir", "Ir", "Ir", "Ir", "Ir", "Ir", "Ir", "Ir", "Ir", "Ir", "Ir", "Ir", "Ir", "Ir", "Ir", "Ir", "Ir", "Ir", "Ir", "Ir", "Ir", "Ir", "Ir", "Ir", "Ir", "Ir", "Ir", "Ir", "Ir", "Ir", "Ir", "Ir", "Ir", "Ir", "Ir", "Ir", "Ir", "Ir", "Ir", "Ir", "Ir", "Ir", "Ir", "Ir", "Ir", "Ir", "Ir"], "cell": [[8.154992, 0.0, 0.0], [0.0, 8.154992, 0.0], [0.0, 0.0, 21.099792]], "positions": [[0.680984, 7.551088, 16.399802], [2.038793, 1.575277, 17.011242], [0.678919, 3.917352, 17.555287], [2.038793, 6.132446, 18.244251], [0.680124, 0.247546, 18.912902], [2.038793, 2.523362, 19.520785], [0.678824, 4.769311, 20.147118], [2.038793, 7.021077, 20.801639], [0.678923, 1.167921, 0.332568], [2.038793, 3.408292, 0.987096], [0.682478, 5.658979, 1.595369], [2.038793, 7.946333, 2.227808], [0.677083, 2.045403, 2.901098], [2.038793, 4.285931, 3.569669], [0.666537, 6.594172, 4.075359], [2.038793, 0.663276, 4.756079], [2.038793, 3.46927, 15.300712], [0.677837, 5.646941, 14.701353], [2.038793, 7.980004, 14.131939], [0.681692, 2.051867, 13.46782], [2.038793, 4.316893, 12.810011], [0.68378, 6.596756, 12.180615], [2.038793, 0.692946, 11.556832], [0.683818, 2.946953, 10.902313], [2.038793, 5.244438, 10.26177], [0.686063, 7.471659, 9.622531], [2.038793, 1.561283, 9.000014], [0.687092, 3.862093, 8.385146], [2.038793, 6.396104, 6.928516], [0.630271, 0.249071, 7.061276], [2.038793, 2.565371, 6.491559], [0.625216, 4.686033, 5.836978], [3.396603, 7.551088, 16.399802], [4.75615, 1.57108, 17.007781], [3.398667, 3.917352, 17.555287], [4.755736, 6.131943, 18.244099], [3.397462, 0.247546, 18.912902], [4.756501, 2.524318, 19.515815], [3.398762, 4.769311, 20.147118], [4.758362, 7.019921, 20.79644], [3.398663, 1.167921, 0.332568], [4.756388, 3.405047, 0.98891], [3.395108, 5.658979, 1.595369], [4.759843, 7.938857, 2.216598], [3.400503, 2.045403, 2.901098], [4.751898, 4.273872, 3.557841], [3.411049, 6.594172, 4.075359], [4.752923, 0.61947, 4.749843], [4.764917, 3.466989, 15.30207], [3.399749, 5.646941, 14.701353], [4.75557, 7.990261, 14.145156], [3.395894, 2.051867, 13.46782], [4.75429, 4.327001, 12.792715], [3.393806, 6.596756, 12.180615], [4.755462, 0.693718, 11.559957], [3.393768, 2.946953, 10.902313], [4.737509, 5.246739, 10.263151], [3.391523, 7.471659, 9.622531], [4.755406, 1.590258, 9.001396], [3.390494, 3.862093, 8.385146], [4.823689, 6.110918, 7.744664], [3.447315, 0.249071, 7.061276], [4.757947, 2.518682, 6.48052], [3.452371, 4.686033, 5.836978], [6.116289, 7.546157, 16.400196], [7.476428, 1.57108, 17.007781], [6.116289, 3.913982, 17.56414], [7.476842, 6.131943, 18.244099], [6.116289, 0.249405, 18.909881], [7.476078, 2.524318, 19.515815], [6.116289, 4.771457, 20.149872], [7.474216, 7.019921, 20.79644], [6.116289, 1.16576, 0.334202], [7.47619, 3.405047, 0.98891], [6.116289, 5.657061, 1.613357], [7.472735, 7.938857, 2.216598], [6.116289, 2.049695, 2.901006], [7.48068, 4.273872, 3.557841], [6.116289, 6.610265, 4.125681], [7.479656, 0.61947, 4.749843], [7.467661, 3.466989, 15.30207], [6.116289, 5.649907, 14.690084], [7.477008, 7.990261, 14.145156], [6.116289, 2.045384, 13.436314], [7.478288, 4.327001, 12.792715], [6.116289, 6.598756, 12.184622], [7.477116, 0.693718, 11.559957], [6.116289, 2.953294, 10.905923], [7.495069, 5.246739, 10.263151], [6.116289, 7.518939, 9.613974], [7.477173, 1.590258, 9.001396], [6.116289, 3.858534, 8.376722], [7.408889, 6.110918, 7.744664], [6.116289, 0.1811, 7.019748], [7.474631, 2.518682, 6.48052], [6.116289, 4.706107, 5.843547]]}}, {"cell": "clean Σ5(100) twist boundary", "k_mesh": [4, 4, 2], "energy_eV": -1194859.4701847893, "stress_GPa": [[1.1588, 0.0, -0.0], [0.0, 1.1588, -0.0], [-0.0, -0.0, -0.0754]], "total_site_moment_bohr_magnetons": 0.0, "start_made_by": "relaxation in the learned potential PET-OMat", "start_angstrom": {"symbols": ["Ir", "Ir", "Ir", "Ir", "Ir", "Ir", "Ir", "Ir", "Ir", "Ir", "Ir", "Ir", "Ir", "Ir", "Ir", "Ir", "Ir", "Ir", "Ir", "Ir", "Ir", "Ir", "Ir", "Ir", "Ir", "Ir", "Ir", "Ir", "Ir", "Ir", "Ir", "Ir", "Ir", "Ir", "Ir", "Ir", "Ir", "Ir", "Ir", "Ir", "Ir", "Ir", "Ir", "Ir", "Ir", "Ir", "Ir", "Ir", "Ir", "Ir", "Ir", "Ir", "Ir", "Ir", "Ir", "Ir", "Ir", "Ir", "Ir", "Ir", "Ir", "Ir", "Ir", "Ir", "Ir", "Ir", "Ir", "Ir", "Ir", "Ir", "Ir", "Ir", "Ir", "Ir", "Ir", "Ir", "Ir", "Ir", "Ir", "Ir", "Ir", "Ir", "Ir", "Ir", "Ir", "Ir", "Ir", "Ir", "Ir", "Ir", "Ir", "Ir", "Ir", "Ir", "Ir", "Ir", "Ir", "Ir", "Ir", "Ir"], "cell": [[8.154992, -2.718331, 0.0], [2.718331, 8.154992, 0.0], [0.0, 0.0, 19.742347]], "positions": [[7.869283, 2.595822, 15.988412], [2.447901, 2.577723, 15.988412], [2.449311, 5.312743, 15.67118], [10.605713, 5.329432, 15.988412], [7.902661, -0.125328, 15.988412], [9.24627, 3.935602, 17.812352], [3.807344, 3.971553, 17.812352], [6.508831, 1.234114, 17.812352], [1.090146, 1.235247, 17.849702], [9.263113, 1.236379, 17.812352], [10.581943, 5.308382, 0.010557], [7.881611, -0.101558, 0.010557], [7.890333, 2.572052, 0.010557], [2.471671, 2.598773, 0.010557], [2.449311, 5.312743, 0.010557], [1.090146, 1.235247, 1.913758], [9.263113, 1.236379, 1.951109], [9.24627, 3.935602, 1.951109], [3.807344, 3.971553, 1.951109], [6.508831, 1.234114, 1.951109], [2.447901, 2.577723, 3.775049], [2.449311, 5.312743, 4.09228], [5.169051, 2.611102, 3.775049], [7.902661, -0.125328, 3.775049], [7.869283, 2.595822, 3.775049], [8.715669, 2.313693, 13.646222], [2.73003, 3.424109, 13.646222], [10.323584, 4.483046, 13.646222], [7.056275, 0.1568, 13.646222], [1.090146, 1.235247, 13.963454], [2.449311, 5.312743, 11.784931], [4.635667, 3.695446, 11.822282], [6.784939, 2.062438, 11.822282], [8.987006, 0.408056, 11.822282], [8.417947, 4.211709, 11.822282], [7.087378, 0.163186, 9.88173], [1.090146, 1.235247, 9.88173], [8.684567, 2.307308, 9.88173], [2.736415, 3.393007, 9.88173], [10.317198, 4.514148, 9.88173], [8.987006, 0.408056, 7.941179], [2.981285, 1.493379, 7.941179], [2.449311, 5.312743, 7.978529], [4.635667, 3.695446, 7.941179], [6.784939, 2.062438, 7.941179], [2.73003, 3.424109, 6.117239], [10.323584, 4.483046, 6.117239], [7.056275, 0.1568, 6.117239], [1.090146, 1.235247, 5.800007], [8.715669, 2.313693, 6.117239], [2.432621, -0.122508, 15.988412], [7.884562, 5.296053, 15.988412], [5.167641, -0.123918, 15.67118], [5.169051, 2.611102, 15.988412], [5.184331, 5.311333, 15.988412], [3.809609, 1.217271, 17.812352], [6.525674, -1.465108, 17.812352], [3.7905, 6.670776, 17.812352], [6.526807, 3.953578, 17.849702], [6.544783, 6.673041, 17.812352], [5.145281, 2.590051, 0.010557], [5.163281, 5.335103, 0.010557], [2.453672, -0.146278, 0.010557], [7.908332, 5.317104, 0.010557], [5.167641, -0.123918, 0.010557], [6.526807, 3.953578, 1.913758], [6.544783, 6.673041, 1.951109], [3.809609, 1.217271, 1.951109], [6.525674, -1.465108, 1.951109], [3.7905, 6.670776, 1.951109], [7.884562, 5.296053, 3.775049], [5.167641, -0.123918, 4.09228], [10.605713, 5.329432, 3.775049], [5.184331, 5.311333, 3.775049], [2.432621, -0.122508, 3.775049], [3.279008, -0.404637, 13.646222], [8.166691, 6.14244, 13.646222], [4.886923, 1.764716, 13.646222], [4.337945, 5.593462, 13.646222], [6.526807, 3.953578, 13.963454], [5.167641, -0.123918, 11.784931], [7.353997, -1.741215, 11.822282], [4.066608, 7.499099, 11.822282], [6.268675, 5.844717, 11.822282], [2.981285, 1.493379, 11.822282], [4.369047, 5.599847, 9.88173], [6.526807, 3.953578, 9.88173], [3.247905, -0.411023, 9.88173], [8.173077, 6.111337, 9.88173], [4.880537, 1.795818, 9.88173], [6.268675, 5.844717, 7.941179], [8.417947, 4.211709, 7.941179], [5.167641, -0.123918, 7.978529], [7.353997, -1.741215, 7.941179], [4.066608, 7.499099, 7.941179], [8.166691, 6.14244, 6.117239], [4.886923, 1.764716, 6.117239], [4.337945, 5.593462, 6.117239], [6.526807, 3.953578, 5.800007], [3.279008, -0.404637, 6.117239]]}, "relaxed_by_dft_angstrom": {"symbols": ["Ir", "Ir", "Ir", "Ir", "Ir", "Ir", "Ir", "Ir", "Ir", "Ir", "Ir", "Ir", "Ir", "Ir", "Ir", "Ir", "Ir", "Ir", "Ir", "Ir", "Ir", "Ir", "Ir", "Ir", "Ir", "Ir", "Ir", "Ir", "Ir", "Ir", "Ir", "Ir", "Ir", "Ir", "Ir", "Ir", "Ir", "Ir", "Ir", "Ir", "Ir", "Ir", "Ir", "Ir", "Ir", "Ir", "Ir", "Ir", "Ir", "Ir", "Ir", "Ir", "Ir", "Ir", "Ir", "Ir", "Ir", "Ir", "Ir", "Ir", "Ir", "Ir", "Ir", "Ir", "Ir", "Ir", "Ir", "Ir", "Ir", "Ir", "Ir", "Ir", "Ir", "Ir", "Ir", "Ir", "Ir", "Ir", "Ir", "Ir", "Ir", "Ir", "Ir", "Ir", "Ir", "Ir", "Ir", "Ir", "Ir", "Ir", "Ir", "Ir", "Ir", "Ir", "Ir", "Ir", "Ir", "Ir", "Ir", "Ir"], "cell": [[8.154992, -2.718331, 0.0], [2.718331, 8.154992, 0.0], [0.0, 0.0, 19.742347]], "positions": [[7.865153, 2.603709, 15.983726], [2.440014, 2.573593, 15.983726], [2.449311, 5.312743, 15.682297], [10.6136, 5.333562, 15.983726], [7.906791, -0.133215, 15.983726], [9.245065, 3.939714, 17.816156], [3.808549, 3.967441, 17.816156], [6.512943, 1.235319, 17.816156], [1.090145, 1.235247, 17.852716], [9.259001, 1.235174, 17.816156], [10.582597, 5.306765, 0.010557], [7.879994, -0.102212, 0.010557], [7.89195, 2.572706, 0.010557], [2.471017, 2.60039, 0.010557], [2.449311, 5.312743, 0.010557], [1.090145, 1.235247, 1.910745], [9.259001, 1.235174, 1.947305], [9.245065, 3.939714, 1.947305], [3.808549, 3.967441, 1.947305], [6.512943, 1.235319, 1.947305], [2.440014, 2.573593, 3.779735], [2.449311, 5.312743, 4.081163], [5.176938, 2.615231, 3.779735], [7.906791, -0.133215, 3.779735], [7.865153, 2.603709, 3.779735], [8.723705, 2.317525, 13.650908], [2.726198, 3.432145, 13.650908], [10.327416, 4.47501, 13.650908], [7.04824, 0.152968, 13.650908], [1.090145, 1.235247, 13.952337], [2.449311, 5.312743, 11.781919], [4.632236, 3.692879, 11.818478], [6.787506, 2.059006, 11.818478], [8.984439, 0.411487, 11.818478], [8.421378, 4.214276, 11.818478], [7.088279, 0.161693, 9.88173], [1.090145, 1.235247, 9.88173], [8.683665, 2.308801, 9.88173], [2.734922, 3.392105, 9.88173], [10.318692, 4.51505, 9.88173], [8.984439, 0.411487, 7.944983], [2.984717, 1.495946, 7.944983], [2.449311, 5.312743, 7.981542], [4.632236, 3.692879, 7.944983], [6.787506, 2.059006, 7.944983], [2.726198, 3.432145, 6.112553], [10.327416, 4.47501, 6.112553], [7.04824, 0.152968, 6.112553], [1.090145, 1.235247, 5.811124], [8.723705, 2.317525, 6.112553], [2.428492, -0.114621, 15.983726], [7.876675, 5.291924, 15.983726], [5.167641, -0.123918, 15.682297], [5.176938, 2.615231, 15.983726], [5.188461, 5.303446, 15.983726], [3.808404, 1.221383, 17.816156], [6.526879, -1.46922, 17.816156], [3.794613, 6.671981, 17.816156], [6.526807, 3.953578, 17.852716], [6.540671, 6.671836, 17.816156], [5.145935, 2.588434, 0.010557], [5.161664, 5.334449, 0.010557], [2.455289, -0.145625, 0.010557], [7.907679, 5.318721, 0.010557], [5.167641, -0.123918, 0.010557], [6.526807, 3.953578, 1.910745], [6.540671, 6.671836, 1.947305], [3.808404, 1.221383, 1.947305], [6.526879, -1.46922, 1.947305], [3.794613, 6.671981, 1.947305], [7.876675, 5.291924, 3.779735], [5.167641, -0.123918, 4.081163], [10.6136, 5.333562, 3.779735], [5.188461, 5.303446, 3.779735], [2.428492, -0.114621, 3.779735], [3.287043, -0.400805, 13.650908], [8.162859, 6.150475, 13.650908], [4.890755, 1.75668, 13.650908], [4.329909, 5.58963, 13.650908], [6.526807, 3.953578, 13.952337], [5.167641, -0.123918, 11.781919], [7.350566, -1.743783, 11.818478], [4.069175, 7.495668, 11.818478], [6.266108, 5.848149, 11.818478], [2.984717, 1.495946, 11.818478], [4.369949, 5.598354, 9.88173], [6.526807, 3.953578, 9.88173], [3.247004, -0.40953, 9.88173], [8.171584, 6.110436, 9.88173], [4.88203, 1.796719, 9.88173], [6.266108, 5.848149, 7.944983], [8.421378, 4.214276, 7.944983], [5.167641, -0.123918, 7.981542], [7.350566, -1.743783, 7.944983], [4.069175, 7.495668, 7.944983], [8.162859, 6.150475, 6.112553], [4.890755, 1.75668, 6.112553], [4.329909, 5.58963, 6.112553], [6.526807, 3.953578, 5.811124], [3.287043, -0.400805, 6.112553]]}}, {"cell": "Σ5(100) twist boundary with one Cl", "site": "in place of one Ir, 0.7 Å from site 1, with like sites only 2.50 Å apart, 3 neighbours at 2.23–2.43 Å and the next at 2.66", "energy_from_the_grain_eV": -2.046, "k_mesh": [4, 4, 2], "energy_eV": -1183991.9222340735, "stress_GPa": [[-0.1796, 0.135, 0.1413], [0.135, 0.7549, 0.0457], [0.1413, 0.0457, -0.8861]], "total_site_moment_bohr_magnetons": 0.0, "start_made_by": "relaxation in the learned potential PET-OMat", "start_angstrom": {"symbols": ["Ir", "Ir", "Ir", "Ir", "Ir", "Ir", "Ir", "Ir", "Ir", "Ir", "Ir", "Ir", "Ir", "Ir", "Ir", "Ir", "Ir", "Ir", "Ir", "Ir", "Ir", "Ir", "Ir", "Ir", "Ir", "Ir", "Ir", "Ir", "Ir", "Ir", "Ir", "Ir", "Ir", "Ir", "Ir", "Ir", "Ir", "Ir", "Ir", "Ir", "Ir", "Ir", "Ir", "Ir", "Ir", "Ir", "Ir", "Cl", "Ir", "Ir", "Ir", "Ir", "Ir", "Ir", "Ir", "Ir", "Ir", "Ir", "Ir", "Ir", "Ir", "Ir", "Ir", "Ir", "Ir", "Ir", "Ir", "Ir", "Ir", "Ir", "Ir", "Ir", "Ir", "Ir", "Ir", "Ir", "Ir", "Ir", "Ir", "Ir", "Ir", "Ir", "Ir", "Ir", "Ir", "Ir", "Ir", "Ir", "Ir", "Ir", "Ir", "Ir", "Ir", "Ir", "Ir", "Ir", "Ir", "Ir", "Ir", "Ir"], "cell": [[8.154992, -2.718331, 0.0], [2.718331, 8.154992, 0.0], [0.0, 0.0, 19.742347]], "positions": [[7.876373, 2.611534, 15.99446], [2.452586, 2.578903, 15.991223], [2.457254, 5.319729, 15.689497], [10.626643, 5.340582, 15.991882], [7.919801, -0.126771, 15.989027], [9.26056, 3.947845, 17.824086], [3.821759, 3.968825, 17.818657], [6.526311, 1.24345, 17.823324], [1.103785, 1.242917, 17.859538], [9.268784, 1.245611, 17.816458], [10.600971, 5.316557, 0.018543], [7.894914, -0.092434, 0.018593], [7.911322, 2.5804, 0.0199], [2.483269, 2.611022, 0.009408], [2.467366, 5.319819, 0.011326], [1.102075, 1.248786, 1.906531], [9.281078, 1.248778, 1.946632], [9.268656, 3.951216, 1.950789], [3.825192, 3.973066, 1.945453], [6.537869, 1.25151, 1.954397], [2.478789, 2.582518, 3.794201], [2.477583, 5.326085, 4.088299], [5.197572, 2.635013, 3.793218], [8.037402, -0.129729, 3.81057], [7.898085, 2.61546, 3.792443], [8.718909, 2.317662, 13.660965], [2.719158, 3.437809, 13.65898], [10.320856, 4.479811, 13.664096], [7.042536, 0.156017, 13.663552], [1.089168, 1.238564, 13.960478], [2.435815, 5.329753, 11.788411], [4.608367, 3.690985, 11.823405], [6.78231, 2.060901, 11.833029], [8.978732, 0.414393, 11.830661], [8.413862, 4.216947, 11.838558], [7.084438, 0.1672, 9.868465], [1.078804, 1.243537, 9.897319], [8.672094, 2.311437, 9.8889], [2.723817, 3.394286, 9.892815], [10.318043, 4.50999, 9.906396], [8.953916, 0.420694, 7.946984], [2.961451, 1.496897, 7.963129], [2.445954, 5.326519, 8.005746], [4.618619, 3.692242, 7.970082], [6.786216, 2.066861, 7.978699], [2.705364, 3.440368, 6.142374], [10.327284, 4.493889, 6.129554], [6.673878, 0.020745, 5.585022], [1.144656, 1.182176, 5.872756], [8.743729, 2.3384, 6.125334], [2.440012, -0.108238, 15.993895], [7.890601, 5.298409, 15.991928], [5.176131, -0.117357, 15.692133], [5.191025, 2.621918, 15.99048], [5.203537, 5.30912, 15.987081], [3.822952, 1.227056, 17.821685], [6.542262, -1.46247, 17.822687], [3.809462, 6.676999, 17.820656], [6.543377, 3.9626, 17.863333], [6.555509, 6.678222, 17.819907], [5.161829, 2.594161, 0.02031], [5.17073, 5.337168, 0.009934], [2.472596, -0.140559, 0.012136], [7.922387, 5.328691, 0.017319], [5.186934, -0.117817, 0.013153], [6.544177, 3.961089, 1.916355], [6.550162, 6.670201, 1.94193], [3.82136, 1.233052, 1.940808], [6.544859, -1.468859, 1.953973], [3.807611, 6.672263, 1.945747], [7.887067, 5.289869, 3.789765], [5.033997, -0.118512, 3.924211], [10.631064, 5.343432, 3.786678], [5.196667, 5.306563, 3.790799], [2.416479, -0.113521, 3.773874], [3.285893, -0.398102, 13.660597], [8.157675, 6.155282, 13.659529], [4.886565, 1.762359, 13.661996], [4.322036, 5.593029, 13.662542], [6.525664, 3.957852, 13.959118], [5.162403, -0.120621, 11.794678], [7.346243, -1.738909, 11.832234], [4.075399, 7.501391, 11.829846], [6.261316, 5.834438, 11.828855], [2.977923, 1.499454, 11.837914], [4.361571, 5.596791, 9.903605], [6.517874, 3.961038, 9.902492], [3.235004, -0.40589, 9.902481], [8.172839, 6.114811, 9.896738], [4.877697, 1.798019, 9.894239], [6.25002, 5.841423, 7.979553], [8.419311, 4.215352, 7.966688], [5.148019, -0.115735, 8.034143], [7.356741, -1.743346, 7.983398], [4.069812, 7.501824, 7.963883], [8.131072, 6.116957, 6.165], [4.853592, 1.798958, 6.138953], [4.328764, 5.587263, 6.127397], [6.543542, 3.946314, 5.824183], [3.288704, -0.410805, 6.130583]]}, "relaxed_by_dft_angstrom": {"symbols": ["Ir", "Ir", "Ir", "Ir", "Ir", "Ir", "Ir", "Ir", "Ir", "Ir", "Ir", "Ir", "Ir", "Ir", "Ir", "Ir", "Ir", "Ir", "Ir", "Ir", "Ir", "Ir", "Ir", "Ir", "Ir", "Ir", "Ir", "Ir", "Ir", "Ir", "Ir", "Ir", "Ir", "Ir", "Ir", "Ir", "Ir", "Ir", "Ir", "Ir", "Ir", "Ir", "Ir", "Ir", "Ir", "Ir", "Ir", "Cl", "Ir", "Ir", "Ir", "Ir", "Ir", "Ir", "Ir", "Ir", "Ir", "Ir", "Ir", "Ir", "Ir", "Ir", "Ir", "Ir", "Ir", "Ir", "Ir", "Ir", "Ir", "Ir", "Ir", "Ir", "Ir", "Ir", "Ir", "Ir", "Ir", "Ir", "Ir", "Ir", "Ir", "Ir", "Ir", "Ir", "Ir", "Ir", "Ir", "Ir", "Ir", "Ir", "Ir", "Ir", "Ir", "Ir", "Ir", "Ir", "Ir", "Ir", "Ir", "Ir"], "cell": [[8.154992, -2.718331, 0.0], [2.718331, 8.154992, 0.0], [0.0, 0.0, 19.742347]], "positions": [[7.879311, 2.610938, 15.994498], [2.455547, 2.580961, 15.993228], [2.459926, 5.318668, 15.688585], [10.629928, 5.340173, 15.993175], [7.919627, -0.127106, 15.988074], [9.262306, 3.947406, 17.824803], [3.823166, 3.968459, 17.819049], [6.52737, 1.243621, 17.82221], [1.106534, 1.243479, 17.858678], [9.269859, 1.246298, 17.816141], [10.600124, 5.318804, 0.017805], [7.894359, -0.09413, 0.017014], [7.913838, 2.579555, 0.021659], [2.48462, 2.611437, 0.009638], [2.47027, 5.321604, 0.007735], [1.100607, 1.249307, 1.907793], [9.28025, 1.247775, 1.942405], [9.269767, 3.949218, 1.955412], [3.827225, 3.972279, 1.942643], [6.534766, 1.246691, 1.952782], [2.496178, 2.583583, 3.788707], [2.481166, 5.324427, 4.08983], [5.205974, 2.630928, 3.798565], [8.064714, -0.124414, 3.827086], [7.897261, 2.606241, 3.793054], [8.715267, 2.320252, 13.659825], [2.719219, 3.436213, 13.658596], [10.315227, 4.480779, 13.669962], [7.043762, 0.157805, 13.663395], [1.091168, 1.24038, 13.960009], [2.434164, 5.329964, 11.790417], [4.609975, 3.690295, 11.823968], [6.780728, 2.06376, 11.83289], [8.976043, 0.415144, 11.833365], [8.411954, 4.218581, 11.839102], [7.081825, 0.169472, 9.869248], [1.074627, 1.247139, 9.899139], [8.668822, 2.309291, 9.889055], [2.725179, 3.396129, 9.893551], [10.313609, 4.5057, 9.911218], [8.95696, 0.423182, 7.946195], [2.957164, 1.494572, 7.960638], [2.442997, 5.326994, 8.005665], [4.62256, 3.697418, 7.963836], [6.781972, 2.067834, 7.967515], [2.702044, 3.444737, 6.142612], [10.328719, 4.500097, 6.129807], [6.656123, -0.051376, 5.548253], [1.155003, 1.185033, 5.878754], [8.748488, 2.346718, 6.119659], [2.441971, -0.109379, 15.994278], [7.893416, 5.29724, 15.98886], [5.17623, -0.11785, 15.6945], [5.194574, 2.621146, 15.990375], [5.201149, 5.308291, 15.98761], [3.824581, 1.227302, 17.819553], [6.542718, -1.462917, 17.820444], [3.812266, 6.677924, 17.821103], [6.548744, 3.961738, 17.865858], [6.559855, 6.677099, 17.815807], [5.162813, 2.593728, 0.020346], [5.173776, 5.338, 0.008832], [2.473986, -0.141544, 0.009366], [7.922871, 5.328786, 0.018828], [5.188798, -0.119717, 0.011447], [6.5474, 3.962911, 1.918737], [6.551613, 6.668508, 1.93986], [3.821105, 1.230251, 1.931793], [6.544696, -1.466968, 1.95764], [3.807681, 6.672112, 1.943233], [7.887473, 5.290944, 3.798503], [5.007967, -0.101252, 3.923447], [10.631536, 5.33425, 3.784985], [5.191972, 5.310664, 3.789049], [2.407101, -0.108762, 3.77238], [3.284426, -0.394958, 13.661865], [8.155259, 6.157692, 13.659287], [4.884171, 1.767458, 13.661891], [4.320856, 5.593962, 13.66235], [6.524331, 3.963655, 13.962155], [5.162639, -0.11671, 11.795217], [7.344595, -1.737669, 11.834811], [4.072067, 7.502377, 11.833356], [6.259118, 5.836532, 11.828683], [2.978271, 1.500938, 11.834008], [4.36006, 5.598112, 9.907922], [6.5157, 3.963414, 9.900558], [3.230276, -0.401278, 9.907398], [8.171909, 6.116227, 9.89584], [4.878729, 1.800019, 9.88826], [6.251985, 5.846327, 7.982187], [8.422456, 4.210403, 7.96857], [5.145169, -0.117337, 8.033191], [7.363691, -1.746321, 7.992789], [4.063749, 7.504135, 7.965674], [8.134771, 6.108257, 6.176889], [4.840441, 1.804729, 6.14288], [4.32985, 5.592201, 6.128199], [6.532514, 3.944081, 5.824641], [3.290822, -0.409662, 6.132888]]}}, {"cell": "Σ5(100) twist boundary with one Cl", "site": "in place of one Ir, 0.6 Å from site 2, 4 neighbours at 2.47 Å and the next at 2.94", "energy_from_the_grain_eV": -1.573, "k_mesh": [4, 4, 2], "energy_eV": -1183991.440685012, "stress_GPa": [[0.1641, 0.0, -0.0], [0.0, 0.1641, -0.0], [-0.0, -0.0, -1.3697]], "total_site_moment_bohr_magnetons": 0.0, "start_made_by": "relaxation in the learned potential PET-OMat", "start_angstrom": {"symbols": ["Ir", "Ir", "Ir", "Ir", "Ir", "Ir", "Ir", "Ir", "Ir", "Ir", "Ir", "Ir", "Ir", "Ir", "Ir", "Ir", "Ir", "Ir", "Ir", "Ir", "Ir", "Ir", "Ir", "Ir", "Ir", "Ir", "Ir", "Ir", "Ir", "Ir", "Ir", "Ir", "Ir", "Ir", "Ir", "Ir", "Ir", "Ir", "Ir", "Ir", "Ir", "Ir", "Ir", "Ir", "Ir", "Ir", "Ir", "Ir", "Cl", "Ir", "Ir", "Ir", "Ir", "Ir", "Ir", "Ir", "Ir", "Ir", "Ir", "Ir", "Ir", "Ir", "Ir", "Ir", "Ir", "Ir", "Ir", "Ir", "Ir", "Ir", "Ir", "Ir", "Ir", "Ir", "Ir", "Ir", "Ir", "Ir", "Ir", "Ir", "Ir", "Ir", "Ir", "Ir", "Ir", "Ir", "Ir", "Ir", "Ir", "Ir", "Ir", "Ir", "Ir", "Ir", "Ir", "Ir", "Ir", "Ir", "Ir", "Ir"], "cell": [[8.154992, -2.718331, 0.0], [2.718331, 8.154992, 0.0], [0.0, 0.0, 19.742347]], "positions": [[7.864583, 2.60528, 15.989589], [2.439332, 2.575721, 15.990743], [2.450028, 5.316212, 15.694623], [10.615715, 5.338372, 15.990743], [7.908849, -0.131145, 15.990743], [9.248554, 3.940156, 17.816481], [3.806495, 3.973937, 17.816481], [6.510633, 1.236016, 17.816481], [1.090862, 1.238716, 17.859034], [9.259017, 1.237316, 17.820972], [10.584219, 5.312213, 0.01739], [7.882691, -0.099647, 0.01739], [7.890459, 2.579028, 0.006614], [2.47083, 2.601879, 0.01739], [2.450028, 5.316212, 0.009572], [1.090862, 1.238716, 1.920859], [9.25715, 1.256977, 1.933704], [9.237528, 3.94321, 1.941932], [3.817521, 3.970883, 1.941932], [6.513687, 1.247042, 1.941932], [2.480957, 2.636273, 3.748851], [2.450028, 5.316212, 4.118841], [5.182145, 2.621815, 3.790031], [7.848298, -0.08952, 3.748851], [7.862754, 2.611668, 3.790031], [8.724477, 2.31754, 13.663042], [2.727531, 3.437113, 13.66335], [10.327517, 4.47698, 13.66335], [7.047458, 0.157053, 13.66335], [1.090862, 1.238716, 13.958949], [2.450028, 5.316212, 11.797717], [4.630677, 3.702757, 11.834265], [6.781814, 2.060198, 11.834265], [8.985469, 0.414516, 11.833774], [8.424371, 4.211336, 11.834265], [7.092519, 0.164918, 9.898619], [1.090862, 1.238716, 9.88505], [8.682907, 2.320622, 9.908513], [2.735394, 3.39205, 9.898619], [10.319654, 4.522043, 9.898619], [8.986824, 0.415372, 7.975226], [2.98585, 1.497747, 7.975226], [2.450028, 5.316212, 8.009617], [4.636402, 3.701925, 7.975129], [6.782646, 2.065924, 7.975129], [2.765592, 3.460593, 6.13775], [10.289456, 4.4535, 6.13775], [7.023979, 0.195113, 6.13775], [1.090862, 1.238716, 5.273172], [8.71814, 2.296758, 6.135114], [2.427868, -0.109753, 15.990743], [7.879289, 5.294105, 15.989589], [5.168358, -0.12045, 15.694623], [5.175758, 2.619987, 15.989589], [5.190465, 5.308812, 15.989589], [3.807795, 1.225553, 17.820972], [6.528922, -1.466453, 17.820972], [3.796031, 6.676776, 17.820972], [6.527524, 3.957046, 17.850982], [6.544415, 6.678076, 17.816481], [5.149505, 2.594111, 0.006614], [5.164589, 5.335064, 0.006614], [2.454026, -0.141252, 0.01739], [7.905542, 5.319981, 0.006614], [5.168358, -0.12045, 0.009572], [6.527524, 3.957046, 1.908953], [6.54136, 6.667051, 1.941932], [3.827455, 1.22742, 1.933704], [6.509261, -1.46832, 1.933704], [3.797898, 6.657115, 1.933704], [7.872901, 5.292277, 3.790031], [5.168358, -0.12045, 4.118841], [10.57409, 5.27782, 3.748851], [5.192294, 5.302425, 3.790031], [2.48842, -0.151378, 3.748851], [3.289259, -0.397952, 13.66335], [8.167029, 6.153998, 13.663042], [4.888019, 1.760093, 13.663042], [4.330571, 5.596552, 13.663042], [6.527524, 3.957046, 13.96168], [5.168358, -0.12045, 11.797717], [7.351723, -1.740002, 11.833774], [4.069579, 7.499576, 11.833774], [6.273233, 5.853893, 11.834265], [2.984995, 1.499103, 11.833774], [4.372141, 5.593471, 9.908513], [6.527524, 3.957046, 9.906531], [3.244197, -0.405817, 9.898619], [8.163949, 6.11243, 9.908513], [4.891098, 1.801662, 9.908513], [6.272402, 5.848168, 7.975129], [8.418645, 4.212167, 7.975129], [5.168358, -0.12045, 8.009617], [7.350867, -1.738646, 7.975226], [4.068223, 7.498721, 7.975226], [8.187811, 6.147661, 6.135114], [4.867237, 1.76643, 6.135114], [4.336908, 5.617335, 6.135114], [6.527524, 3.957046, 5.825216], [3.312739, -0.436013, 6.13775]]}, "relaxed_by_dft_angstrom": {"symbols": ["Ir", "Ir", "Ir", "Ir", "Ir", "Ir", "Ir", "Ir", "Ir", "Ir", "Ir", "Ir", "Ir", "Ir", "Ir", "Ir", "Ir", "Ir", "Ir", "Ir", "Ir", "Ir", "Ir", "Ir", "Ir", "Ir", "Ir", "Ir", "Ir", "Ir", "Ir", "Ir", "Ir", "Ir", "Ir", "Ir", "Ir", "Ir", "Ir", "Ir", "Ir", "Ir", "Ir", "Ir", "Ir", "Ir", "Ir", "Ir", "Cl", "Ir", "Ir", "Ir", "Ir", "Ir", "Ir", "Ir", "Ir", "Ir", "Ir", "Ir", "Ir", "Ir", "Ir", "Ir", "Ir", "Ir", "Ir", "Ir", "Ir", "Ir", "Ir", "Ir", "Ir", "Ir", "Ir", "Ir", "Ir", "Ir", "Ir", "Ir", "Ir", "Ir", "Ir", "Ir", "Ir", "Ir", "Ir", "Ir", "Ir", "Ir", "Ir", "Ir", "Ir", "Ir", "Ir", "Ir", "Ir", "Ir", "Ir", "Ir"], "cell": [[8.154992, -2.718331, 0.0], [2.718331, 8.154992, 0.0], [0.0, 0.0, 19.742347]], "positions": [[7.864954, 2.605181, 15.991758], [2.439635, 2.576358, 15.98954], [2.450028, 5.316212, 15.695883], [10.615412, 5.337735, 15.98954], [7.908212, -0.130842, 15.98954], [9.250446, 3.939003, 17.815249], [3.804602, 3.97509, 17.815249], [6.50948, 1.234124, 17.815249], [1.090862, 1.238716, 17.859648], [9.260623, 1.236862, 17.821901], [10.587371, 5.314039, 0.016406], [7.884516, -0.102801, 0.016406], [7.889382, 2.580008, 0.007403], [2.467676, 2.600054, 0.016406], [2.450028, 5.316212, 0.01098], [1.090862, 1.238716, 1.93215], [9.258935, 1.264194, 1.933222], [9.23886, 3.952689, 1.944508], [3.816188, 3.961403, 1.944508], [6.523167, 1.245711, 1.944508], [2.491632, 2.641275, 3.753691], [2.450028, 5.316212, 4.117729], [5.18357, 2.622252, 3.792677], [7.843295, -0.078846, 3.753691], [7.862318, 2.613092, 3.792677], [8.724283, 2.319309, 13.663875], [2.727101, 3.438735, 13.663204], [10.327947, 4.475357, 13.663204], [7.045835, 0.156623, 13.663204], [1.090862, 1.238716, 13.95479], [2.450028, 5.316212, 11.794287], [4.630538, 3.701794, 11.835071], [6.782776, 2.060061, 11.835071], [8.985055, 0.41478, 11.835223], [8.424509, 4.212298, 11.835071], [7.09186, 0.162253, 9.898215], [1.090862, 1.238716, 9.891229], [8.683385, 2.322019, 9.906992], [2.73273, 3.392711, 9.898215], [10.322317, 4.521382, 9.898215], [8.984803, 0.407907, 7.971149], [2.978385, 1.499767, 7.971149], [2.450028, 5.316212, 8.001961], [4.631498, 3.70073, 7.97723], [6.78384, 2.06102, 7.97723], [2.776598, 3.46859, 6.128462], [10.27845, 4.445502, 6.128462], [7.01598, 0.20612, 6.128462], [1.090862, 1.238716, 5.228439], [8.712562, 2.287491, 6.141012], [2.428504, -0.110057, 15.98954], [7.879389, 5.294477, 15.991758], [5.168358, -0.12045, 15.695883], [5.175659, 2.619616, 15.991758], [5.190093, 5.308911, 15.991758], [3.807339, 1.223947, 17.821901], [6.529377, -1.464847, 17.821901], [3.794425, 6.677231, 17.821901], [6.527524, 3.957046, 17.854496], [6.545568, 6.679968, 17.815249], [5.150486, 2.595188, 0.007403], [5.165665, 5.334084, 0.007403], [2.452201, -0.138098, 0.016406], [7.904562, 5.318905, 0.007403], [5.168358, -0.12045, 0.01098], [6.527524, 3.957046, 1.911537], [6.531881, 6.668382, 1.944508], [3.834671, 1.225635, 1.933222], [6.502045, -1.466535, 1.933222], [3.796113, 6.649899, 1.933222], [7.871478, 5.291841, 3.792677], [5.168358, -0.12045, 4.117729], [10.563416, 5.272818, 3.753691], [5.192729, 5.301, 3.792677], [2.493422, -0.162054, 3.753691], [3.290882, -0.397523, 13.663204], [8.165261, 6.153806, 13.663875], [4.889787, 1.760287, 13.663875], [4.330764, 5.594783, 13.663875], [6.527524, 3.957046, 13.962241], [5.168358, -0.12045, 11.794287], [7.351459, -1.740415, 11.835223], [4.069993, 7.499312, 11.835223], [6.272272, 5.854032, 11.835071], [2.985258, 1.499515, 11.835223], [4.371663, 5.592073, 9.906992], [6.527524, 3.957046, 9.912286], [3.244857, -0.403152, 9.898215], [8.162551, 6.112907, 9.906992], [4.892497, 1.801185, 9.906992], [6.271208, 5.853072, 7.97723], [8.42355, 4.213362, 7.97723], [5.168358, -0.12045, 8.001961], [7.358332, -1.740667, 7.971149], [4.070245, 7.506185, 7.971149], [8.197079, 6.142085, 6.141012], [4.857969, 1.772008, 6.141012], [4.342485, 5.626601, 6.141012], [6.527524, 3.957046, 5.839878], [3.320737, -0.44702, 6.128462]]}}], "run_times": ["r²SCAN equation of state in the DFT code (1 atoms): 7 s on 16 vCPUs (AMD EPYC).", "vibrations with the learned potential PET-OMat (108 atoms): 88 s on 16 vCPUs (AMD EPYC).", "search for sites, and vibrations, with the learned potential PET-OMat, 4 runs (88 to 108 atoms): 152 to 293 s each on 16 vCPUs (AMD EPYC).", "r²SCAN relaxation, 12 runs (88 to 108 atoms): 32 to 1,103 s each on 16 vCPUs (AMD EPYC, Intel Xeon).", "r²SCAN relaxation (108 atoms): 707 s on 60 vCPUs (AMD EPYC).", "search for the boundary's structure with the learned potential PET-OMat, 3 runs (88 to 100 atoms): 63 to 69 s each on 16 vCPUs (AMD EPYC)."]}